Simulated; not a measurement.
{"material": "Nb in Ag at 450 K", "family": "solutes at the grain boundaries of a chip's metals", "design": {"metal": "Ag", "solute": "Nb", "kelvin": 450}, "subject": "A solute's segregation to high-angle grain boundaries of a metal", "method": "The DFT code: r²SCAN with PAW at 420 eV and Gaussian smearing of 0.2 eV, extrapolated to none, with spin where the host is Ni, and a starting spin on solutes that may keep one. One solute lies in a cube of 108 atoms, or at one of three high-angle boundaries in a periodic bicrystal of 88 to 100. The learned potential PET-OMat (or PET-MAD, for O and F in Ni) picks up to four sites at each, and DFT relaxes them. The boundaries' widths, the harmonic vibrations and the thermal expansion come from such a potential. White and Coghlan's isotherm combines the sites. Each energy is corrected, from DFT's stress, for the strain that the cell would release if the grain could swell or the boundary widen. The boundary's stiffness is the potential's.", "check_against_measurements": {"summary": "Fourteen pairs, eleven in Cu or Ni and one each in Al, Pt and Nb, were compared with tracer diffusion, Auger spectra, microanalysis and boundary energies (among them Divinski and co-workers' on Ag, Bi, Ge and Ni in Cu), whose methods can differ by 0.3 eV, and by 0.9 for Fe in Cu. The change between two solutes, which was tested only in Cu and Ni, was 0.28 eV off, against 0.46 for predicting no change (in Cu alone, 0.27 against 0.34), with 17 of 18 large changes in the right direction, and our values were on average 0.2 eV too strong, and up to 0.5, or 0.7 for Co in Nb, a metal that isn't offered because one of our boundaries in it is unsound. The measured values were about 0.6 of ours, so the error grows with the strength, and none stronger than −1.1 eV was checked outside Fe. In Fe, which isn't offered, ten pairs did worse than predicting no change (0.55 against 0.35). Six more pairs, whose measurements are probably only bounds, came out 0.2 to 0.7 eV stronger than those, and nothing checks a solute in Ag, the deepest site or the added volume. The clean boundaries' energies, which the reports print, failed a check against hot metals (0.92 J/m² in Cu, against 0.63).", "properties": {"free energy of segregation to the boundaries": {"bar": "missed, with an error in a change of 0.28 eV on the fourteen pairs that we picked after seeing the measurements and before calculating, which is just at the bar and beats the 0.46 of predicting no change, and of 0.47 eV, with 12 of 18 large changes in the right direction, under the rules as first written, where predicting no change gives 0.39", "least_change_taken_as_resolved": "0.55 eV"}}, "failed": {"a clean boundary's energy": "an error in a change of 0.60 in the logarithm, against a bar of 0.30 and 0.50 for predicting no change"}}, "limits": "Three ordered boundaries stand for a polycrystal's. The sites fill independently, so solutes neither attract nor repel one another, beyond their own images 7 to 10 Å away. Whether the solute would dissolve or precipitate isn't tested. A site is set aside if the boundary rebuilds around it and stays so without the solute. In the small cell one grain can slide about 1 Å towards a solute. Such sites are kept, and their number is rough. A solute with no preference comes out near −0.05 eV, since the sites that are counted can make several monolayers. A solute with spin starts from one state in each cell, and no lower one is sought. In test cells of non-magnetic metals, of which only Cu's had a grain boundary, other starts lowered none by more than 0.13 eV, except Co in Au (0.7 eV).", "values": [{"property": "volume that one dissolved atom adds", "value": 2.103, "unit": "Å³"}, {"property": "free energy of segregation to the boundaries", "value": -0.105, "unit": "eV"}, {"property": "segregation energy at the deepest site that was calculated", "value": -0.136, "unit": "eV"}], "free_energy_of_segregation_eV_by_kelvin": {"400": -0.106, "500": -0.105, "600": -0.105, "700": -0.106, "800": -0.108, "900": -0.111}, "report": "Ag is fcc here, with a = 4.105 Å and a bulk modulus of 102 GPa.\nIn the grain, Nb (in place of one Ag, 12 neighbours at 2.91 Å and the next at 4.10, +1.4 µB) changes the volume by +2.10 Å³, or +12% of one Ag atom's. The learned potential PET-OMat relaxed that cell, and r²SCAN relaxed it further.\nThe energy to move one Nb from the grain to each site, without vibrations, so that a negative one attracts it. The learned potential PET-OMat picked and first relaxed these sites, and r²SCAN in the DFT code relaxed them further wherever its forces asked for that. A site's number names a place in that clean boundary, and is the same for every solute in this metal. Its count can take in other sites that are nearly alike.\n  Σ5(210) tilt, clean 0.58 J/m² at 0 K:\n    -0.10 eV, counted as 10.6 sites/nm² (in place of one Ag, 0.0 Å from site 6, 12 neighbours at 2.80–2.98 Å and the next at 4.06, +1.1 µB)\n    -0.05 eV, counted as 10.6 sites/nm² (in place of one Ag, 0.0 Å from site 4, 12 neighbours at 2.82–3.00 Å and the next at 3.92, +1.2 µB)\n    -0.04 eV, counted as 10.6 sites/nm² (in place of one Ag, 0.1 Å from site 2, 11 neighbours at 2.84–3.01 Å and the next at 3.71, +1.5 µB)\n  Σ9(221) tilt, clean 0.45 J/m² at 0 K:\n    +0.03 eV, counted as 4.0 sites/nm² (in place of one Ag, 0.0 Å from site 10, with like sites only 2.90 Å apart, 12 neighbours at 2.86–2.95 Å and the next at 4.04, +1.5 µB)\n    +0.08 eV, counted as 11.9 sites/nm² (in place of one Ag, 0.0 Å from site 8, with like sites only 2.90 Å apart, 12 neighbours at 2.84–2.93 Å and the next at 4.04, +1.4 µB)\n    +0.12 eV, counted as 7.9 sites/nm² (in place of one Ag, 0.1 Å from site 5, with like sites only 2.90 Å apart, 12 neighbours at 2.87–3.39 Å and the next at 3.96, +1.6 µB)\n  Σ5(100) twist, clean 0.47 J/m² at 0 K:\n    -0.14 eV, counted as 19.0 sites/nm² (in place of one Ag, 0.0 Å from site 3, with like sites only 2.85 Å apart, 12 neighbours at 2.86–3.01 Å and the next at 4.03, +1.3 µB)\n    -0.09 eV, counted as 4.7 sites/nm² (in place of one Ag, 0.0 Å from site 2, 12 neighbours at 3.00–3.03 Å and the next at 4.02, +1.8 µB)\n    -0.06 eV, counted as 4.7 sites/nm² (in place of one Ag, 0.0 Å from site 4, 12 neighbours at 2.88–2.93 Å and the next at 4.07, +1.3 µB)\nTo the three boundaries together, at 450 K and a quarter of a monolayer, the free energy of segregation is -0.10 eV. It would be -0.12 without the vibrations and thermal expansion, which are the learned potential's, on the structures that it relaxed.", "cells": [{"cell": "clean grain", "dft_version": "0.2.0", "k_mesh": [6, 6, 6], "energy_eV": -821225.5032094361, "stress_GPa": [[0.0319, -0.0, 0.0], [-0.0, 0.0319, -0.0], [0.0, -0.0, 0.0319]], "total_site_moment_bohr_magnetons": 0.0, "start_made_by": "the ideal lattice", "start_angstrom": {"symbols": ["Ag", "Ag", "Ag", "Ag", "Ag", "Ag", "Ag", "Ag", "Ag", "Ag", "Ag", "Ag", "Ag", "Ag", "Ag", "Ag", "Ag", "Ag", "Ag", "Ag", "Ag", "Ag", "Ag", "Ag", "Ag", "Ag", "Ag", "Ag", "Ag", "Ag", "Ag", "Ag", "Ag", "Ag", "Ag", "Ag", "Ag", "Ag", "Ag", "Ag", "Ag", "Ag", "Ag", "Ag", "Ag", "Ag", "Ag", "Ag", "Ag", "Ag", "Ag", "Ag", "Ag", "Ag", "Ag", "Ag", "Ag", "Ag", "Ag", "Ag", "Ag", "Ag", "Ag", "Ag", "Ag", "Ag", "Ag", "Ag", "Ag", "Ag", "Ag", "Ag", "Ag", "Ag", "Ag", "Ag", "Ag", "Ag", "Ag", "Ag", "Ag", "Ag", "Ag", "Ag", "Ag", "Ag", "Ag", "Ag", "Ag", "Ag", "Ag", "Ag", "Ag", "Ag", "Ag", "Ag", "Ag", "Ag", "Ag", "Ag", "Ag", "Ag", "Ag", "Ag", "Ag", "Ag", "Ag", "Ag"], "cell": [[12.3144, 0.0, 0.0], [0.0, 12.3144, 0.0], [0.0, 0.0, 12.3144]], "positions": [[0.0, 0.0, 0.0], [0.0, 2.0524, 2.0524], [2.0524, 0.0, 2.0524], [2.0524, 2.0524, 0.0], [0.0, 0.0, 4.1048], [0.0, 2.0524, 6.1572], [2.0524, 0.0, 6.1572], [2.0524, 2.0524, 4.1048], [0.0, 0.0, 8.2096], [0.0, 2.0524, 10.262], [2.0524, 0.0, 10.262], [2.0524, 2.0524, 8.2096], [0.0, 4.1048, 0.0], [0.0, 6.1572, 2.0524], [2.0524, 4.1048, 2.0524], [2.0524, 6.1572, 0.0], [0.0, 4.1048, 4.1048], [0.0, 6.1572, 6.1572], [2.0524, 4.1048, 6.1572], [2.0524, 6.1572, 4.1048], [0.0, 4.1048, 8.2096], [0.0, 6.1572, 10.262], [2.0524, 4.1048, 10.262], [2.0524, 6.1572, 8.2096], [0.0, 8.2096, 0.0], [0.0, 10.262, 2.0524], [2.0524, 8.2096, 2.0524], [2.0524, 10.262, 0.0], [0.0, 8.2096, 4.1048], [0.0, 10.262, 6.1572], [2.0524, 8.2096, 6.1572], [2.0524, 10.262, 4.1048], [0.0, 8.2096, 8.2096], [0.0, 10.262, 10.262], [2.0524, 8.2096, 10.262], [2.0524, 10.262, 8.2096], [4.1048, 0.0, 0.0], [4.1048, 2.0524, 2.0524], [6.1572, 0.0, 2.0524], [6.1572, 2.0524, 0.0], [4.1048, 0.0, 4.1048], [4.1048, 2.0524, 6.1572], [6.1572, 0.0, 6.1572], [6.1572, 2.0524, 4.1048], [4.1048, 0.0, 8.2096], [4.1048, 2.0524, 10.262], [6.1572, 0.0, 10.262], [6.1572, 2.0524, 8.2096], [4.1048, 4.1048, 0.0], [4.1048, 6.1572, 2.0524], [6.1572, 4.1048, 2.0524], [6.1572, 6.1572, 0.0], [4.1048, 4.1048, 4.1048], [4.1048, 6.1572, 6.1572], [6.1572, 4.1048, 6.1572], [6.1572, 6.1572, 4.1048], [4.1048, 4.1048, 8.2096], [4.1048, 6.1572, 10.262], [6.1572, 4.1048, 10.262], [6.1572, 6.1572, 8.2096], [4.1048, 8.2096, 0.0], [4.1048, 10.262, 2.0524], [6.1572, 8.2096, 2.0524], [6.1572, 10.262, 0.0], [4.1048, 8.2096, 4.1048], [4.1048, 10.262, 6.1572], [6.1572, 8.2096, 6.1572], [6.1572, 10.262, 4.1048], [4.1048, 8.2096, 8.2096], [4.1048, 10.262, 10.262], [6.1572, 8.2096, 10.262], [6.1572, 10.262, 8.2096], [8.2096, 0.0, 0.0], [8.2096, 2.0524, 2.0524], [10.262, 0.0, 2.0524], [10.262, 2.0524, 0.0], [8.2096, 0.0, 4.1048], [8.2096, 2.0524, 6.1572], [10.262, 0.0, 6.1572], [10.262, 2.0524, 4.1048], [8.2096, 0.0, 8.2096], [8.2096, 2.0524, 10.262], [10.262, 0.0, 10.262], [10.262, 2.0524, 8.2096], [8.2096, 4.1048, 0.0], [8.2096, 6.1572, 2.0524], [10.262, 4.1048, 2.0524], [10.262, 6.1572, 0.0], [8.2096, 4.1048, 4.1048], [8.2096, 6.1572, 6.1572], [10.262, 4.1048, 6.1572], [10.262, 6.1572, 4.1048], [8.2096, 4.1048, 8.2096], [8.2096, 6.1572, 10.262], [10.262, 4.1048, 10.262], [10.262, 6.1572, 8.2096], [8.2096, 8.2096, 0.0], [8.2096, 10.262, 2.0524], [10.262, 8.2096, 2.0524], [10.262, 10.262, 0.0], [8.2096, 8.2096, 4.1048], [8.2096, 10.262, 6.1572], [10.262, 8.2096, 6.1572], [10.262, 10.262, 4.1048], [8.2096, 8.2096, 8.2096], [8.2096, 10.262, 10.262], [10.262, 8.2096, 10.262], [10.262, 10.262, 8.2096]]}, "relaxed_by_dft_angstrom": {"symbols": ["Ag", "Ag", "Ag", "Ag", "Ag", "Ag", "Ag", "Ag", "Ag", "Ag", "Ag", "Ag", "Ag", "Ag", "Ag", "Ag", "Ag", "Ag", "Ag", "Ag", "Ag", "Ag", "Ag", "Ag", "Ag", "Ag", "Ag", "Ag", "Ag", "Ag", "Ag", "Ag", "Ag", "Ag", "Ag", "Ag", "Ag", "Ag", "Ag", "Ag", "Ag", "Ag", "Ag", "Ag", "Ag", "Ag", "Ag", "Ag", "Ag", "Ag", "Ag", "Ag", "Ag", "Ag", "Ag", "Ag", "Ag", "Ag", "Ag", "Ag", "Ag", "Ag", "Ag", "Ag", "Ag", "Ag", "Ag", "Ag", "Ag", "Ag", "Ag", "Ag", "Ag", "Ag", "Ag", "Ag", "Ag", "Ag", "Ag", "Ag", "Ag", "Ag", "Ag", "Ag", "Ag", "Ag", "Ag", "Ag", "Ag", "Ag", "Ag", "Ag", "Ag", "Ag", "Ag", "Ag", "Ag", "Ag", "Ag", "Ag", "Ag", "Ag", "Ag", "Ag", "Ag", "Ag", "Ag", "Ag"], "cell": [[12.3144, 0.0, 0.0], [0.0, 12.3144, 0.0], [0.0, 0.0, 12.3144]], "positions": [[0.0, 0.0, 0.0], [0.0, 2.0524, 2.0524], [2.0524, 0.0, 2.0524], [2.0524, 2.0524, 0.0], [0.0, 0.0, 4.1048], [0.0, 2.0524, 6.1572], [2.0524, 0.0, 6.1572], [2.0524, 2.0524, 4.1048], [0.0, 0.0, 8.2096], [0.0, 2.0524, 10.262], [2.0524, 0.0, 10.262], [2.0524, 2.0524, 8.2096], [0.0, 4.1048, 0.0], [0.0, 6.1572, 2.0524], [2.0524, 4.1048, 2.0524], [2.0524, 6.1572, 0.0], [0.0, 4.1048, 4.1048], [0.0, 6.1572, 6.1572], [2.0524, 4.1048, 6.1572], [2.0524, 6.1572, 4.1048], [0.0, 4.1048, 8.2096], [0.0, 6.1572, 10.262], [2.0524, 4.1048, 10.262], [2.0524, 6.1572, 8.2096], [0.0, 8.2096, 0.0], [0.0, 10.262, 2.0524], [2.0524, 8.2096, 2.0524], [2.0524, 10.262, 0.0], [0.0, 8.2096, 4.1048], [0.0, 10.262, 6.1572], [2.0524, 8.2096, 6.1572], [2.0524, 10.262, 4.1048], [0.0, 8.2096, 8.2096], [0.0, 10.262, 10.262], [2.0524, 8.2096, 10.262], [2.0524, 10.262, 8.2096], [4.1048, 0.0, 0.0], [4.1048, 2.0524, 2.0524], [6.1572, 0.0, 2.0524], [6.1572, 2.0524, 0.0], [4.1048, 0.0, 4.1048], [4.1048, 2.0524, 6.1572], [6.1572, 0.0, 6.1572], [6.1572, 2.0524, 4.1048], [4.1048, 0.0, 8.2096], [4.1048, 2.0524, 10.262], [6.1572, 0.0, 10.262], [6.1572, 2.0524, 8.2096], [4.1048, 4.1048, 0.0], [4.1048, 6.1572, 2.0524], [6.1572, 4.1048, 2.0524], [6.1572, 6.1572, 0.0], [4.1048, 4.1048, 4.1048], [4.1048, 6.1572, 6.1572], [6.1572, 4.1048, 6.1572], [6.1572, 6.1572, 4.1048], [4.1048, 4.1048, 8.2096], [4.1048, 6.1572, 10.262], [6.1572, 4.1048, 10.262], [6.1572, 6.1572, 8.2096], [4.1048, 8.2096, 0.0], [4.1048, 10.262, 2.0524], [6.1572, 8.2096, 2.0524], [6.1572, 10.262, 0.0], [4.1048, 8.2096, 4.1048], [4.1048, 10.262, 6.1572], [6.1572, 8.2096, 6.1572], [6.1572, 10.262, 4.1048], [4.1048, 8.2096, 8.2096], [4.1048, 10.262, 10.262], [6.1572, 8.2096, 10.262], [6.1572, 10.262, 8.2096], [8.2096, 0.0, 0.0], [8.2096, 2.0524, 2.0524], [10.262, 0.0, 2.0524], [10.262, 2.0524, 0.0], [8.2096, 0.0, 4.1048], [8.2096, 2.0524, 6.1572], [10.262, 0.0, 6.1572], [10.262, 2.0524, 4.1048], [8.2096, 0.0, 8.2096], [8.2096, 2.0524, 10.262], [10.262, 0.0, 10.262], [10.262, 2.0524, 8.2096], [8.2096, 4.1048, 0.0], [8.2096, 6.1572, 2.0524], [10.262, 4.1048, 2.0524], [10.262, 6.1572, 0.0], [8.2096, 4.1048, 4.1048], [8.2096, 6.1572, 6.1572], [10.262, 4.1048, 6.1572], [10.262, 6.1572, 4.1048], [8.2096, 4.1048, 8.2096], [8.2096, 6.1572, 10.262], [10.262, 4.1048, 10.262], [10.262, 6.1572, 8.2096], [8.2096, 8.2096, 0.0], [8.2096, 10.262, 2.0524], [10.262, 8.2096, 2.0524], [10.262, 10.262, 0.0], [8.2096, 8.2096, 4.1048], [8.2096, 10.262, 6.1572], [10.262, 8.2096, 6.1572], [10.262, 10.262, 4.1048], [8.2096, 8.2096, 8.2096], [8.2096, 10.262, 10.262], [10.262, 8.2096, 10.262], [10.262, 10.262, 8.2096]]}}, {"cell": "grain with one Nb", "site": "in place of one Ag, 12 neighbours at 2.91 Å and the next at 4.10, +1.4 µB", "energy_from_the_grain_eV": 0.0, "dft_version": "0.2.0", "k_mesh": [6, 6, 6], "energy_eV": -818183.2632889338, "stress_GPa": [[-0.0832, -0.0, -0.0], [-0.0, -0.0832, -0.0], [-0.0, -0.0, -0.0832]], "total_site_moment_bohr_magnetons": 1.82, "start_made_by": "relaxation in the learned potential PET-OMat", "start_angstrom": {"symbols": ["Nb", "Ag", "Ag", "Ag", "Ag", "Ag", "Ag", "Ag", "Ag", "Ag", "Ag", "Ag", "Ag", "Ag", "Ag", "Ag", "Ag", "Ag", "Ag", "Ag", "Ag", "Ag", "Ag", "Ag", "Ag", "Ag", "Ag", "Ag", "Ag", "Ag", "Ag", "Ag", "Ag", "Ag", "Ag", "Ag", "Ag", "Ag", "Ag", "Ag", "Ag", "Ag", "Ag", "Ag", "Ag", "Ag", "Ag", "Ag", "Ag", "Ag", "Ag", "Ag", "Ag", "Ag", "Ag", "Ag", "Ag", "Ag", "Ag", "Ag", "Ag", "Ag", "Ag", "Ag", "Ag", "Ag", "Ag", "Ag", "Ag", "Ag", "Ag", "Ag", "Ag", "Ag", "Ag", "Ag", "Ag", "Ag", "Ag", "Ag", "Ag", "Ag", "Ag", "Ag", "Ag", "Ag", "Ag", "Ag", "Ag", "Ag", "Ag", "Ag", "Ag", "Ag", "Ag", "Ag", "Ag", "Ag", "Ag", "Ag", "Ag", "Ag", "Ag", "Ag", "Ag", "Ag", "Ag", "Ag"], "cell": [[12.3144, 0.0, 0.0], [0.0, 12.3144, 0.0], [0.0, 0.0, 12.3144]], "positions": [[0.001141, 0.002503, 0.005775], [0.001141, 2.052306, 2.055578], [2.050944, 0.002503, 2.055578], [2.050944, 2.052306, 0.005775], [0.001141, 0.002503, 4.112903], [0.001141, 2.053796, 6.162975], [2.052435, 0.002503, 6.162975], [2.054154, 2.055515, 4.112616], [0.001141, 0.002503, 8.213048], [0.001141, 2.052306, 10.270373], [2.050944, 0.002503, 10.270373], [2.054154, 2.055515, 8.213334], [0.001141, 4.109631, 0.005775], [0.001141, 6.159703, 2.057068], [2.054154, 4.109344, 2.058787], [2.052435, 6.159703, 0.005775], [0.001141, 4.110137, 4.113409], [0.001141, 6.159703, 6.162975], [2.053548, 4.107042, 6.162975], [2.053548, 6.159703, 4.110314], [0.001141, 4.110137, 8.212541], [0.001141, 6.159703, 10.268882], [2.054154, 4.109344, 10.267163], [2.053548, 6.159703, 8.215636], [0.001141, 8.209776, 0.005775], [0.001141, 10.267101, 2.055578], [2.054154, 8.210062, 2.058787], [2.050944, 10.267101, 0.005775], [0.001141, 8.209269, 4.113409], [0.001141, 10.26561, 6.162975], [2.053548, 8.212364, 6.162975], [2.054154, 10.263891, 4.112616], [0.001141, 8.209269, 8.212541], [0.001141, 10.267101, 10.270373], [2.054154, 8.210062, 10.267163], [2.054154, 10.263891, 8.213334], [4.108269, 0.002503, 0.005775], [4.107982, 2.055515, 2.058787], [6.158341, 0.002503, 2.057068], [6.158341, 2.053796, 0.005775], [4.108775, 0.002503, 4.113409], [4.105681, 2.05491, 6.162975], [6.158341, 0.002503, 6.162975], [6.158341, 2.05491, 4.110314], [4.108775, 0.002503, 8.212541], [4.107982, 2.055515, 10.267163], [6.158341, 0.002503, 10.268882], [6.158341, 2.05491, 8.215636], [4.108775, 4.110137, 0.005775], [4.105681, 6.159703, 2.058182], [6.158341, 4.107042, 2.058182], [6.158341, 6.159703, 0.005775], [4.10576, 4.107121, 4.110393], [4.105456, 6.159703, 6.162975], [6.158341, 4.106818, 6.162975], [6.158341, 6.159703, 4.11009], [4.10576, 4.107121, 8.215557], [4.105681, 6.159703, 10.267768], [6.158341, 4.107042, 10.267768], [6.158341, 6.159703, 8.21586], [4.108775, 8.209269, 0.005775], [4.107982, 10.263891, 2.058787], [6.158341, 8.212364, 2.058182], [6.158341, 10.26561, 0.005775], [4.10576, 8.212285, 4.110393], [4.105681, 10.264496, 6.162975], [6.158341, 8.212589, 6.162975], [6.158341, 10.264496, 4.110314], [4.10576, 8.212285, 8.215557], [4.107982, 10.263891, 10.267163], [6.158341, 8.212364, 10.267768], [6.158341, 10.264496, 8.215636], [8.208414, 0.002503, 0.005775], [8.208701, 2.055515, 2.058787], [10.265739, 0.002503, 2.055578], [10.265739, 2.052306, 0.005775], [8.207908, 0.002503, 4.113409], [8.211002, 2.05491, 6.162975], [10.264248, 0.002503, 6.162975], [10.262529, 2.055515, 4.112616], [8.207908, 0.002503, 8.212541], [8.208701, 2.055515, 10.267163], [10.265739, 0.002503, 10.270373], [10.262529, 2.055515, 8.213334], [8.207908, 4.110137, 0.005775], [8.211002, 6.159703, 2.058182], [10.262529, 4.109344, 2.058787], [10.264248, 6.159703, 0.005775], [8.210923, 4.107121, 4.110393], [8.211227, 6.159703, 6.162975], [10.263135, 4.107042, 6.162975], [10.263135, 6.159703, 4.110314], [8.210923, 4.107121, 8.215557], [8.211002, 6.159703, 10.267768], [10.262529, 4.109344, 10.267163], [10.263135, 6.159703, 8.215636], [8.207908, 8.209269, 0.005775], [8.208701, 10.263891, 2.058787], [10.262529, 8.210062, 2.058787], [10.265739, 10.267101, 0.005775], [8.210923, 8.212285, 4.110393], [8.211002, 10.264496, 6.162975], [10.263135, 8.212364, 6.162975], [10.262529, 10.263891, 4.112616], [8.210923, 8.212285, 8.215557], [8.208701, 10.263891, 10.267163], [10.262529, 8.210062, 10.267163], [10.262529, 10.263891, 8.213334]]}, "relaxed_by_dft_angstrom": {"symbols": ["Nb", "Ag", "Ag", "Ag", "Ag", "Ag", "Ag", "Ag", "Ag", "Ag", "Ag", "Ag", "Ag", "Ag", "Ag", "Ag", "Ag", "Ag", "Ag", "Ag", "Ag", "Ag", "Ag", "Ag", "Ag", "Ag", "Ag", "Ag", "Ag", "Ag", "Ag", "Ag", "Ag", "Ag", "Ag", "Ag", "Ag", "Ag", "Ag", "Ag", "Ag", "Ag", "Ag", "Ag", "Ag", "Ag", "Ag", "Ag", "Ag", "Ag", "Ag", "Ag", "Ag", "Ag", "Ag", "Ag", "Ag", "Ag", "Ag", "Ag", "Ag", "Ag", "Ag", "Ag", "Ag", "Ag", "Ag", "Ag", "Ag", "Ag", "Ag", "Ag", "Ag", "Ag", "Ag", "Ag", "Ag", "Ag", "Ag", "Ag", "Ag", "Ag", "Ag", "Ag", "Ag", "Ag", "Ag", "Ag", "Ag", "Ag", "Ag", "Ag", "Ag", "Ag", "Ag", "Ag", "Ag", "Ag", "Ag", "Ag", "Ag", "Ag", "Ag", "Ag", "Ag", "Ag", "Ag", "Ag"], "cell": [[12.3144, 0.0, 0.0], [0.0, 12.3144, 0.0], [0.0, 0.0, 12.3144]], "positions": [[0.001141, 0.002503, 0.005775], [0.001141, 2.060366, 2.063638], [2.059004, 0.002503, 2.063638], [2.059004, 2.060366, 0.005775], [0.001141, 0.002503, 4.109197], [0.001141, 2.053813, 6.162975], [2.052451, 0.002503, 6.162975], [2.055218, 2.056579, 4.113479], [0.001141, 0.002503, 8.216753], [0.001141, 2.060366, 10.262312], [2.059004, 0.002503, 10.262312], [2.055218, 2.056579, 8.212471], [0.001141, 4.105925, 0.005775], [0.001141, 6.159703, 2.057085], [2.055218, 4.110207, 2.059851], [2.052451, 6.159703, 0.005775], [0.001141, 4.11112, 4.114392], [0.001141, 6.159703, 6.162975], [2.054211, 4.108183, 6.162975], [2.054211, 6.159703, 4.111455], [0.001141, 4.11112, 8.211558], [0.001141, 6.159703, 10.268865], [2.055218, 4.110207, 10.266099], [2.054211, 6.159703, 8.214495], [0.001141, 8.213481, 0.005775], [0.001141, 10.25904, 2.063638], [2.055218, 8.209199, 2.059851], [2.059004, 10.25904, 0.005775], [0.001141, 8.208286, 4.114392], [0.001141, 10.265593, 6.162975], [2.054211, 8.211223, 6.162975], [2.055218, 10.262827, 4.113479], [0.001141, 8.208286, 8.211558], [0.001141, 10.25904, 10.262312], [2.055218, 8.209199, 10.266099], [2.055218, 10.262827, 8.212471], [4.104564, 0.002503, 0.005775], [4.108845, 2.056579, 2.059851], [6.158341, 0.002503, 2.057085], [6.158341, 2.053813, 0.005775], [4.109758, 0.002503, 4.114392], [4.106822, 2.055572, 6.162975], [6.158341, 0.002503, 6.162975], [6.158341, 2.055572, 4.111455], [4.109758, 0.002503, 8.211558], [4.108845, 2.056579, 10.266099], [6.158341, 0.002503, 10.268865], [6.158341, 2.055572, 8.214495], [4.109758, 4.11112, 0.005775], [4.106822, 6.159703, 2.058844], [6.158341, 4.108183, 2.058844], [6.158341, 6.159703, 0.005775], [4.107089, 4.108451, 4.111723], [4.105897, 6.159703, 6.162975], [6.158341, 4.107259, 6.162975], [6.158341, 6.159703, 4.110531], [4.107089, 4.108451, 8.214228], [4.106822, 6.159703, 10.267106], [6.158341, 4.108183, 10.267106], [6.158341, 6.159703, 8.215419], [4.109758, 8.208286, 0.005775], [4.108845, 10.262827, 2.059851], [6.158341, 8.211223, 2.058844], [6.158341, 10.265593, 0.005775], [4.107089, 8.210956, 4.111723], [4.106822, 10.263834, 6.162975], [6.158341, 8.212147, 6.162975], [6.158341, 10.263834, 4.111455], [4.107089, 8.210956, 8.214228], [4.108845, 10.262827, 10.266099], [6.158341, 8.211223, 10.267106], [6.158341, 10.263834, 8.214495], [8.212119, 0.002503, 0.005775], [8.207838, 2.056579, 2.059851], [10.257679, 0.002503, 2.063638], [10.257679, 2.060366, 0.005775], [8.206925, 0.002503, 4.114392], [8.209861, 2.055572, 6.162975], [10.264231, 0.002503, 6.162975], [10.261465, 2.056579, 4.113479], [8.206925, 0.002503, 8.211558], [8.207838, 2.056579, 10.266099], [10.257679, 0.002503, 10.262312], [10.261465, 2.056579, 8.212471], [8.206925, 4.11112, 0.005775], [8.209861, 6.159703, 2.058844], [10.261465, 4.110207, 2.059851], [10.264231, 6.159703, 0.005775], [8.209594, 4.108451, 4.111723], [8.210785, 6.159703, 6.162975], [10.262472, 4.108183, 6.162975], [10.262472, 6.159703, 4.111455], [8.209594, 4.108451, 8.214228], [8.209861, 6.159703, 10.267106], [10.261465, 4.110207, 10.266099], [10.262472, 6.159703, 8.214495], [8.206925, 8.208286, 0.005775], [8.207838, 10.262827, 2.059851], [10.261465, 8.209199, 2.059851], [10.257679, 10.25904, 0.005775], [8.209594, 8.210956, 4.111723], [8.209861, 10.263834, 6.162975], [10.262472, 8.211223, 6.162975], [10.261465, 10.262827, 4.113479], [8.209594, 8.210956, 8.214228], [8.207838, 10.262827, 10.266099], [10.261465, 8.209199, 10.266099], [10.261465, 10.262827, 8.212471]]}}, {"cell": "clean Σ5(210) tilt boundary", "dft_version": "0.2.0", "k_mesh": [4, 4, 2], "energy_eV": -669141.2362920506, "stress_GPa": [[1.3057, 0.0132, -0.051], [0.0132, 1.2014, -0.0034], [-0.051, -0.0034, -0.1308]], "total_site_moment_bohr_magnetons": 0.0, "start_made_by": "relaxation in the learned potential PET-OMat", "start_angstrom": {"symbols": ["Ag", "Ag", "Ag", "Ag", "Ag", "Ag", "Ag", "Ag", "Ag", "Ag", "Ag", "Ag", "Ag", "Ag", "Ag", "Ag", "Ag", "Ag", "Ag", "Ag", "Ag", "Ag", "Ag", "Ag", "Ag", "Ag", "Ag", "Ag", "Ag", "Ag", "Ag", "Ag", "Ag", "Ag", "Ag", "Ag", "Ag", "Ag", "Ag", "Ag", "Ag", "Ag", "Ag", "Ag", "Ag", "Ag", "Ag", "Ag", "Ag", "Ag", "Ag", "Ag", "Ag", "Ag", "Ag", "Ag", "Ag", "Ag", "Ag", "Ag", "Ag", "Ag", "Ag", "Ag", "Ag", "Ag", "Ag", "Ag", "Ag", "Ag", "Ag", "Ag", "Ag", "Ag", "Ag", "Ag", "Ag", "Ag", "Ag", "Ag", "Ag", "Ag", "Ag", "Ag", "Ag", "Ag", "Ag", "Ag"], "cell": [[8.2096, 0.0, 0.0], [0.0, 9.178612, 0.0], [-2.086607, -0.99435, 21.018016]], "positions": [[4.089024, 8.256293, 16.627989], [6.142003, 0.903099, 17.234686], [4.088238, 2.681106, 18.264628], [4.086568, -0.025591, 19.234458], [6.138613, 1.785437, 20.091038], [6.138216, -0.969937, 21.029287], [2.067226, 1.858345, 0.949521], [4.119271, 3.669373, 1.806101], [4.117601, 0.962676, 2.775931], [2.063837, 2.740683, 3.805873], [2.064415, -0.023205, 4.41257], [4.09485, 1.889257, 15.314004], [6.152598, 3.696164, 14.006377], [2.047159, 0.931087, 13.394127], [4.10083, 2.707846, 12.372194], [4.102263, 0.012988, 11.399989], [2.05052, 1.821891, 10.520279], [4.103576, 3.630794, 9.64057], [4.10501, 0.935936, 8.668365], [6.158681, 2.712695, 7.646432], [2.053241, -0.052382, 7.034182], [4.11099, 1.754525, 5.726555], [6.141424, 3.666987, 16.627989], [-0.015197, 5.492405, 17.234686], [6.140638, 7.270412, 18.264628], [6.138968, 4.563715, 19.234458], [-0.018587, 6.374743, 20.091038], [-0.018984, 3.619369, 21.029287], [4.119626, 6.447651, 0.949521], [6.171671, 8.258678, 1.806101], [6.170001, 5.551982, 2.775931], [4.116237, 7.329989, 3.805873], [4.116815, 4.566101, 4.41257], [6.14725, 6.478562, 15.314004], [-0.004602, 8.28547, 14.006377], [4.099559, 5.520393, 13.394127], [6.15323, 7.297152, 12.372194], [6.154663, 4.602294, 11.399989], [4.10292, 6.411197, 10.520279], [6.155976, 8.2201, 9.64057], [6.15741, 5.525242, 8.668365], [0.001481, 7.302001, 7.646432], [4.105641, 4.536924, 7.034182], [6.16339, 6.343831, 5.726555], [-0.015776, 8.256293, 16.627989], [2.037203, 0.903099, 17.234686], [-0.016562, 2.681106, 18.264628], [-0.018232, -0.025591, 19.234458], [2.033813, 1.785437, 20.091038], [2.033416, -0.969937, 21.029287], [6.172026, 1.858345, 0.949521], [0.014471, 3.669373, 1.806101], [0.012801, 0.962676, 2.775931], [6.168637, 2.740683, 3.805873], [6.169215, -0.023205, 4.41257], [-0.00995, 1.889257, 15.314004], [2.047798, 3.696164, 14.006377], [6.151959, 0.931087, 13.394127], [-0.00397, 2.707846, 12.372194], [-0.002537, 0.012988, 11.399989], [6.15532, 1.821891, 10.520279], [-0.001224, 3.630794, 9.64057], [0.00021, 0.935936, 8.668365], [2.053881, 2.712695, 7.646432], [6.158041, -0.052382, 7.034182], [0.00619, 1.754525, 5.726555], [2.036624, 3.666987, 16.627989], [4.089603, 5.492405, 17.234686], [2.035838, 7.270412, 18.264628], [2.034168, 4.563715, 19.234458], [4.086213, 6.374743, 20.091038], [4.085816, 3.619369, 21.029287], [0.014826, 6.447651, 0.949521], [2.066871, 8.258678, 1.806101], [2.065201, 5.551982, 2.775931], [0.011437, 7.329989, 3.805873], [0.012015, 4.566101, 4.41257], [2.04245, 6.478562, 15.314004], [4.100198, 8.28547, 14.006377], [-0.005241, 5.520393, 13.394127], [2.04843, 7.297152, 12.372194], [2.049863, 4.602294, 11.399989], [-0.00188, 6.411197, 10.520279], [2.051176, 8.2201, 9.64057], [2.05261, 5.525242, 8.668365], [4.106281, 7.302001, 7.646432], [0.000841, 4.536924, 7.034182], [2.05859, 6.343831, 5.726555]]}, "relaxed_by_dft_angstrom": {"symbols": ["Ag", "Ag", "Ag", "Ag", "Ag", "Ag", "Ag", "Ag", "Ag", "Ag", "Ag", "Ag", "Ag", "Ag", "Ag", "Ag", "Ag", "Ag", "Ag", "Ag", "Ag", "Ag", "Ag", "Ag", "Ag", "Ag", "Ag", "Ag", "Ag", "Ag", "Ag", "Ag", "Ag", "Ag", "Ag", "Ag", "Ag", "Ag", "Ag", "Ag", "Ag", "Ag", "Ag", "Ag", "Ag", "Ag", "Ag", "Ag", "Ag", "Ag", "Ag", "Ag", "Ag", "Ag", "Ag", "Ag", "Ag", "Ag", "Ag", "Ag", "Ag", "Ag", "Ag", "Ag", "Ag", "Ag", "Ag", "Ag", "Ag", "Ag", "Ag", "Ag", "Ag", "Ag", "Ag", "Ag", "Ag", "Ag", "Ag", "Ag", "Ag", "Ag", "Ag", "Ag", "Ag", "Ag", "Ag", "Ag"], "cell": [[8.2096, 0.0, 0.0], [0.0, 9.178612, 0.0], [-2.086607, -0.99435, 21.018016]], "positions": [[4.089024, 8.256293, 16.627989], [6.142003, 0.903099, 17.234686], [4.088238, 2.681106, 18.264628], [4.086568, -0.025591, 19.234458], [6.138613, 1.785437, 20.091038], [6.138216, -0.969937, 21.029287], [2.067226, 1.858345, 0.949521], [4.119271, 3.669373, 1.806101], [4.117601, 0.962676, 2.775931], [2.063837, 2.740683, 3.805873], [2.064415, -0.023205, 4.41257], [4.09485, 1.889257, 15.314004], [6.152598, 3.696164, 14.006377], [2.047159, 0.931087, 13.394127], [4.10083, 2.707846, 12.372194], [4.102263, 0.012988, 11.399989], [2.05052, 1.821891, 10.520279], [4.103576, 3.630794, 9.64057], [4.10501, 0.935936, 8.668365], [6.158681, 2.712695, 7.646432], [2.053241, -0.052382, 7.034182], [4.11099, 1.754525, 5.726555], [6.141424, 3.666987, 16.627989], [-0.015197, 5.492405, 17.234686], [6.140638, 7.270412, 18.264628], [6.138968, 4.563715, 19.234458], [-0.018587, 6.374743, 20.091038], [-0.018984, 3.619369, 21.029287], [4.119626, 6.447651, 0.949521], [6.171671, 8.258679, 1.806101], [6.170001, 5.551982, 2.775931], [4.116237, 7.329989, 3.805873], [4.116815, 4.566101, 4.41257], [6.14725, 6.478563, 15.314004], [-0.004602, 8.28547, 14.006377], [4.099559, 5.520393, 13.394127], [6.15323, 7.297152, 12.372194], [6.154663, 4.602294, 11.399989], [4.10292, 6.411197, 10.520279], [6.155976, 8.2201, 9.64057], [6.15741, 5.525242, 8.668365], [0.001481, 7.302001, 7.646432], [4.105641, 4.536924, 7.034182], [6.16339, 6.343831, 5.726555], [-0.015776, 8.256293, 16.627989], [2.037203, 0.903099, 17.234686], [-0.016562, 2.681106, 18.264628], [-0.018232, -0.025591, 19.234458], [2.033813, 1.785437, 20.091038], [2.033416, -0.969937, 21.029287], [6.172026, 1.858345, 0.949521], [0.014471, 3.669373, 1.806101], [0.012801, 0.962676, 2.775931], [6.168637, 2.740683, 3.805873], [6.169215, -0.023205, 4.41257], [-0.00995, 1.889257, 15.314004], [2.047798, 3.696164, 14.006377], [6.151959, 0.931087, 13.394127], [-0.00397, 2.707846, 12.372194], [-0.002537, 0.012988, 11.399989], [6.15532, 1.821891, 10.520279], [-0.001224, 3.630794, 9.64057], [0.00021, 0.935936, 8.668365], [2.053881, 2.712695, 7.646432], [6.158041, -0.052382, 7.034182], [0.00619, 1.754525, 5.726555], [2.036624, 3.666987, 16.627989], [4.089603, 5.492405, 17.234686], [2.035838, 7.270412, 18.264628], [2.034168, 4.563715, 19.234458], [4.086213, 6.374743, 20.091038], [4.085816, 3.619369, 21.029287], [0.014826, 6.447651, 0.949521], [2.066871, 8.258679, 1.806101], [2.065201, 5.551982, 2.775931], [0.011437, 7.329989, 3.805873], [0.012015, 4.566101, 4.41257], [2.04245, 6.478563, 15.314004], [4.100198, 8.28547, 14.006377], [-0.005241, 5.520393, 13.394127], [2.04843, 7.297152, 12.372194], [2.049863, 4.602294, 11.399989], [-0.00188, 6.411197, 10.520279], [2.051176, 8.2201, 9.64057], [2.05261, 5.525242, 8.668365], [4.106281, 7.302001, 7.646432], [0.000841, 4.536924, 7.034182], [2.05859, 6.343831, 5.726555]]}}, {"cell": "Σ5(210) tilt boundary with one Nb", "site": "in place of one Ag, 0.0 Å from site 6, 12 neighbours at 2.80–2.98 Å and the next at 4.06, +1.1 µB", "energy_from_the_grain_eV": -0.095, "dft_version": "0.2.0", "k_mesh": [4, 4, 2], "energy_eV": -666099.0920781881, "stress_GPa": [[1.2135, 0.003, -0.0368], [0.003, 1.1478, 0.0587], [-0.0368, 0.0587, -0.173]], "total_site_moment_bohr_magnetons": 1.28, "start_made_by": "relaxation in the learned potential PET-OMat", "start_angstrom": {"symbols": ["Ag", "Ag", "Ag", "Ag", "Ag", "Ag", "Ag", "Ag", "Ag", "Ag", "Ag", "Ag", "Ag", "Ag", "Ag", "Ag", "Ag", "Ag", "Ag", "Ag", "Ag", "Ag", "Ag", "Ag", "Ag", "Ag", "Ag", "Ag", "Ag", "Ag", "Ag", "Ag", "Ag", "Ag", "Ag", "Ag", "Ag", "Ag", "Ag", "Ag", "Ag", "Ag", "Ag", "Ag", "Ag", "Ag", "Ag", "Ag", "Ag", "Ag", "Ag", "Ag", "Ag", "Ag", "Ag", "Ag", "Ag", "Ag", "Ag", "Ag", "Ag", "Ag", "Ag", "Ag", "Ag", "Ag", "Ag", "Ag", "Ag", "Ag", "Ag", "Ag", "Ag", "Nb", "Ag", "Ag", "Ag", "Ag", "Ag", "Ag", "Ag", "Ag", "Ag", "Ag", "Ag", "Ag", "Ag", "Ag"], "cell": [[8.2096, 0.0, 0.0], [0.0, 9.178612, 0.0], [-2.086607, -0.99435, 21.018016]], "positions": [[4.08604, 8.248088, 16.635759], [6.143853, 0.893222, 17.240576], [4.086389, 2.671122, 18.268869], [4.085218, -0.028598, 19.232471], [6.137168, 1.779235, 20.096751], [6.137111, -0.977999, 21.034679], [2.065765, 1.855001, 0.955273], [4.121721, 3.665411, 1.81571], [4.103821, 0.953266, 2.781349], [2.06317, 2.74479, 3.821013], [2.064938, -0.012917, 4.449118], [4.095453, 1.884498, 15.32501], [6.153317, 3.702736, 14.015301], [2.047339, 0.939944, 13.400984], [4.102267, 2.715573, 12.380367], [4.105133, 0.02116, 11.408498], [2.052475, 1.830988, 10.525944], [4.103327, 3.640015, 9.644559], [4.11122, 0.945512, 8.679215], [6.159151, 2.724656, 7.658878], [2.054007, -0.038603, 7.07387], [4.11969, 1.769984, 5.734715], [6.137681, 3.657506, 16.635226], [-0.017274, 5.480674, 17.230413], [6.136909, 7.261835, 18.266416], [6.135127, 4.553266, 19.237381], [-0.01977, 6.369102, 20.087024], [-0.0199, 3.61376, 21.029506], [4.115118, 6.444556, 0.947691], [6.171031, 8.255428, 1.805213], [6.170185, 5.554448, 2.782008], [4.093262, 7.345526, 3.772141], [4.115412, 4.581842, 4.417635], [6.145913, 6.480401, 15.321966], [-0.003655, 8.294016, 14.010811], [4.102963, 5.528665, 13.40559], [6.153953, 7.304877, 12.381575], [6.155432, 4.608873, 11.409808], [4.107779, 6.417103, 10.531415], [6.157791, 8.228645, 9.647256], [6.15801, 5.53011, 8.675137], [-0.000127, 7.309864, 7.662253], [4.102213, 4.548842, 7.037562], [6.163872, 6.363815, 5.721848], [-0.017328, 8.247371, 16.633053], [2.030691, 0.894161, 17.238874], [-0.017985, 2.676586, 18.272437], [-0.019626, -0.030402, 19.236335], [2.032854, 1.778321, 20.095489], [2.031415, -0.977435, 21.036132], [6.170401, 1.85334, 0.958201], [0.009374, 3.665936, 1.816323], [0.02551, 0.953579, 2.781557], [6.16859, 2.749741, 3.811844], [6.168495, -0.021324, 4.413049], [-0.01086, 1.893144, 15.319378], [2.051443, 3.705033, 14.013034], [6.154964, 0.940002, 13.398002], [-0.001399, 2.718163, 12.37845], [-0.00186, 0.022583, 11.406221], [6.156449, 1.83179, 10.529535], [0.002222, 3.64096, 9.645416], [-0.004467, 0.94677, 8.67721], [2.054519, 2.719374, 7.644415], [6.157959, -0.042843, 7.036683], [-0.000612, 1.770807, 5.734486], [2.035237, 3.65748, 16.633778], [4.086572, 5.484306, 17.238753], [2.036044, 7.262344, 18.268114], [2.035808, 4.552929, 19.235871], [4.085585, 6.364767, 20.089437], [4.084021, 3.603987, 21.032391], [0.016545, 6.443676, 0.947428], [2.065619, 8.263044, 1.8068], [2.065344, 5.549911, 2.772335], [0.034764, 7.34576, 3.771853], [0.013334, 4.58248, 4.417729], [2.042543, 6.478688, 15.32179], [4.10279, 8.297079, 14.015617], [-0.005446, 5.527803, 13.405247], [2.051576, 7.300355, 12.387637], [2.052337, 4.610418, 11.405222], [-0.002954, 6.417187, 10.532968], [2.052217, 8.222124, 9.667052], [2.053162, 5.53504, 8.672598], [4.108356, 7.309915, 7.662761], [0.004419, 4.548368, 7.037404], [2.059102, 6.36774, 5.736142]]}, "relaxed_by_dft_angstrom": {"symbols": ["Ag", "Ag", "Ag", "Ag", "Ag", "Ag", "Ag", "Ag", "Ag", "Ag", "Ag", "Ag", "Ag", "Ag", "Ag", "Ag", "Ag", "Ag", "Ag", "Ag", "Ag", "Ag", "Ag", "Ag", "Ag", "Ag", "Ag", "Ag", "Ag", "Ag", "Ag", "Ag", "Ag", "Ag", "Ag", "Ag", "Ag", "Ag", "Ag", "Ag", "Ag", "Ag", "Ag", "Ag", "Ag", "Ag", "Ag", "Ag", "Ag", "Ag", "Ag", "Ag", "Ag", "Ag", "Ag", "Ag", "Ag", "Ag", "Ag", "Ag", "Ag", "Ag", "Ag", "Ag", "Ag", "Ag", "Ag", "Ag", "Ag", "Ag", "Ag", "Ag", "Ag", "Nb", "Ag", "Ag", "Ag", "Ag", "Ag", "Ag", "Ag", "Ag", "Ag", "Ag", "Ag", "Ag", "Ag", "Ag"], "cell": [[8.2096, 0.0, 0.0], [0.0, 9.178612, 0.0], [-2.086607, -0.99435, 21.018016]], "positions": [[4.089219, 8.239085, 16.629361], [6.144832, 0.885852, 17.223479], [4.08526, 2.666478, 18.260421], [4.085068, -0.029301, 19.22663], [6.138608, 1.776858, 20.091434], [6.135489, -0.974045, 21.032309], [2.066967, 1.865439, 0.950994], [4.127419, 3.667284, 1.81317], [4.111551, 0.963537, 2.791607], [2.065554, 2.753335, 3.818799], [2.062343, -0.002305, 4.46211], [4.094609, 1.876765, 15.31989], [6.15568, 3.698064, 14.018661], [2.048308, 0.936143, 13.406629], [4.10273, 2.716298, 12.383355], [4.104004, 0.022664, 11.409992], [2.05189, 1.830437, 10.526681], [4.099809, 3.639341, 9.648334], [4.109964, 0.946657, 8.681906], [6.15793, 2.727766, 7.660033], [2.05374, -0.036831, 7.078028], [4.120878, 1.781676, 5.741261], [6.142525, 3.647235, 16.631434], [-0.01696, 5.473086, 17.217613], [6.135996, 7.257936, 18.261311], [6.135268, 4.552616, 19.234147], [-0.01797, 6.372781, 20.081592], [-0.020815, 3.622832, 21.03011], [4.120182, 6.443103, 0.946732], [6.170514, 8.257602, 1.807413], [6.170482, 5.559087, 2.786665], [4.097717, 7.350505, 3.793172], [4.112105, 4.589439, 4.420797], [6.147864, 6.468767, 15.318797], [-0.000641, 8.290475, 14.011689], [4.10357, 5.522575, 13.417966], [6.154097, 7.30329, 12.385112], [6.155077, 4.608672, 11.408705], [4.106314, 6.416239, 10.537378], [6.156604, 8.227712, 9.654209], [6.157341, 5.528718, 8.678828], [-0.002333, 7.315612, 7.65887], [4.106781, 4.549929, 7.037186], [6.1628, 6.371866, 5.730305], [-0.02042, 8.240581, 16.627031], [2.030284, 0.884115, 17.215881], [-0.016765, 2.671005, 18.270267], [-0.017812, -0.036332, 19.233217], [2.03195, 1.776437, 20.08804], [2.034133, -0.974184, 21.033182], [6.169913, 1.852824, 0.955399], [0.003996, 3.667655, 1.815111], [0.019833, 0.96464, 2.788063], [6.169218, 2.760543, 3.827642], [6.172293, -0.019113, 4.421046], [-0.010393, 1.883208, 15.312718], [2.049181, 3.703078, 14.011865], [6.155171, 0.932828, 13.405673], [-0.002101, 2.719218, 12.377586], [-0.002026, 0.023279, 11.405936], [6.15665, 1.830989, 10.531086], [0.004679, 3.639775, 9.646692], [-0.004652, 0.946299, 8.679608], [2.053824, 2.725779, 7.632436], [6.156147, -0.037523, 7.040095], [-0.002391, 1.781597, 5.740213], [2.031207, 3.648031, 16.62568], [4.088271, 5.471839, 17.223412], [2.036855, 7.259186, 18.256832], [2.036001, 4.551518, 19.232382], [4.083646, 6.366486, 20.083475], [4.084138, 3.601972, 21.026476], [0.01061, 6.44323, 0.944722], [2.065294, 8.270609, 1.81768], [2.064747, 5.543074, 2.77106], [0.031025, 7.34865, 3.790913], [0.018063, 4.588476, 4.422843], [2.042084, 6.464788, 15.31839], [4.100671, 8.292855, 14.016258], [-0.005697, 5.523205, 13.410391], [2.051233, 7.298483, 12.38756], [2.051681, 4.614224, 11.400776], [-0.003559, 6.418749, 10.532457], [2.052895, 8.220719, 9.671702], [2.052779, 5.53791, 8.66861], [4.109031, 7.313795, 7.662133], [-0.000565, 4.551644, 7.038014], [2.058732, 6.373883, 5.744164]]}}, {"cell": "Σ5(210) tilt boundary with one Nb", "site": "in place of one Ag, 0.0 Å from site 4, 12 neighbours at 2.82–3.00 Å and the next at 3.92, +1.2 µB", "energy_from_the_grain_eV": -0.052, "dft_version": "0.2.0", "k_mesh": [4, 4, 2], "energy_eV": -666099.0495251586, "stress_GPa": [[1.2461, 0.003, -0.0403], [0.003, 1.0759, -0.0567], [-0.0403, -0.0567, -0.138]], "total_site_moment_bohr_magnetons": 1.37, "start_made_by": "relaxation in the learned potential PET-OMat", "start_angstrom": {"symbols": ["Ag", "Ag", "Ag", "Ag", "Ag", "Ag", "Ag", "Ag", "Nb", "Ag", "Ag", "Ag", "Ag", "Ag", "Ag", "Ag", "Ag", "Ag", "Ag", "Ag", "Ag", "Ag", "Ag", "Ag", "Ag", "Ag", "Ag", "Ag", "Ag", "Ag", "Ag", "Ag", "Ag", "Ag", "Ag", "Ag", "Ag", "Ag", "Ag", "Ag", "Ag", "Ag", "Ag", "Ag", "Ag", "Ag", "Ag", "Ag", "Ag", "Ag", "Ag", "Ag", "Ag", "Ag", "Ag", "Ag", "Ag", "Ag", "Ag", "Ag", "Ag", "Ag", "Ag", "Ag", "Ag", "Ag", "Ag", "Ag", "Ag", "Ag", "Ag", "Ag", "Ag", "Ag", "Ag", "Ag", "Ag", "Ag", "Ag", "Ag", "Ag", "Ag", "Ag", "Ag", "Ag", "Ag", "Ag", "Ag"], "cell": [[8.2096, 0.0, 0.0], [0.0, 9.178612, 0.0], [-2.086607, -0.99435, 21.018016]], "positions": [[4.08844, 8.231568, 16.638859], [6.143558, 0.877939, 17.231213], [4.087076, 2.65423, 18.26984], [4.091377, -0.055341, 19.241734], [6.140087, 1.757094, 20.088842], [6.140286, -1.007345, 21.033975], [2.067342, 1.823044, 0.959686], [4.119767, 3.628366, 1.820422], [4.12, 0.903109, 2.781922], [2.078611, 2.703378, 3.791793], [2.039008, -0.055582, 4.430886], [4.091544, 1.893163, 15.319941], [6.152902, 3.730906, 14.013582], [2.04734, 0.967921, 13.396561], [4.100337, 2.747016, 12.376763], [4.100716, 0.052927, 11.414448], [2.044654, 1.864142, 10.527225], [4.102198, 3.676042, 9.646513], [4.103702, 0.986916, 8.686982], [6.143245, 2.766183, 7.651568], [2.054583, 0.005067, 7.048305], [4.110431, 1.704202, 5.677711], [6.142696, 3.641772, 16.633947], [-0.015029, 5.466501, 17.239984], [6.141817, 7.242136, 18.274007], [6.140551, 4.531912, 19.24052], [-0.017119, 6.338967, 20.097009], [-0.012838, 3.584917, 21.036704], [4.120445, 6.420434, 0.955157], [6.169765, 8.226895, 1.819241], [6.168057, 5.520008, 2.782743], [4.117926, 7.321371, 3.819355], [4.118282, 4.536949, 4.428049], [6.149061, 6.486577, 15.321729], [-0.003365, 8.321696, 14.014886], [4.099612, 5.55573, 13.397878], [6.15248, 7.336538, 12.378836], [6.152382, 4.643756, 11.40661], [4.101876, 6.453428, 10.525927], [6.154636, 8.265441, 9.646799], [6.161705, 5.576381, 8.674434], [-0.000771, 7.35653, 7.622234], [4.103028, 4.600609, 7.048142], [6.157705, 6.349783, 5.734389], [-0.01395, 8.230006, 16.635534], [2.037227, 0.877752, 17.249725], [-0.013084, 2.654557, 18.270091], [-0.0194, -0.055569, 19.239327], [2.035259, 1.753202, 20.098256], [2.033885, -0.996103, 21.040046], [6.172871, 1.824256, 0.960448], [0.015061, 3.642845, 1.810192], [0.014529, 0.933826, 2.778189], [6.157217, 2.703844, 3.79301], [6.197837, -0.054193, 4.430835], [-0.00815, 1.892306, 15.320478], [2.045389, 3.730487, 14.012194], [6.149992, 0.966465, 13.398164], [-0.005093, 2.745006, 12.378297], [-0.003707, 0.051785, 11.405818], [6.158424, 1.864415, 10.527767], [-0.003395, 3.677984, 9.648816], [-0.002431, 0.985071, 8.670605], [2.064166, 2.766525, 7.654737], [6.151432, 0.004452, 7.047687], [0.005206, 1.801038, 5.73975], [2.037255, 3.642516, 16.632107], [4.091753, 5.466374, 17.237014], [2.036537, 7.23863, 18.267911], [2.037181, 4.531872, 19.243686], [4.088112, 6.340336, 20.096761], [4.082566, 3.585024, 21.036963], [0.015351, 6.403202, 0.947734], [2.06994, 8.22595, 1.819758], [2.069606, 5.520264, 2.782519], [0.011973, 7.27849, 3.794979], [0.014052, 4.533274, 4.423839], [2.040374, 6.482054, 15.317368], [4.097727, 8.317961, 14.01904], [-0.007354, 5.55718, 13.392158], [2.047873, 7.33518, 12.37708], [2.049362, 4.64352, 11.407351], [-0.003948, 6.456421, 10.520735], [2.049541, 8.265042, 9.64676], [2.044452, 5.575673, 8.675865], [4.104427, 7.357027, 7.655364], [-0.000833, 4.579433, 7.042767], [2.062882, 6.352627, 5.73477]]}, "relaxed_by_dft_angstrom": {"symbols": ["Ag", "Ag", "Ag", "Ag", "Ag", "Ag", "Ag", "Ag", "Nb", "Ag", "Ag", "Ag", "Ag", "Ag", "Ag", "Ag", "Ag", "Ag", "Ag", "Ag", "Ag", "Ag", "Ag", "Ag", "Ag", "Ag", "Ag", "Ag", "Ag", "Ag", "Ag", "Ag", "Ag", "Ag", "Ag", "Ag", "Ag", "Ag", "Ag", "Ag", "Ag", "Ag", "Ag", "Ag", "Ag", "Ag", "Ag", "Ag", "Ag", "Ag", "Ag", "Ag", "Ag", "Ag", "Ag", "Ag", "Ag", "Ag", "Ag", "Ag", "Ag", "Ag", "Ag", "Ag", "Ag", "Ag", "Ag", "Ag", "Ag", "Ag", "Ag", "Ag", "Ag", "Ag", "Ag", "Ag", "Ag", "Ag", "Ag", "Ag", "Ag", "Ag", "Ag", "Ag", "Ag", "Ag", "Ag", "Ag"], "cell": [[8.2096, 0.0, 0.0], [0.0, 9.178612, 0.0], [-2.086607, -0.99435, 21.018016]], "positions": [[4.08231, 8.217686, 16.635537], [6.142736, 0.860255, 17.217676], [4.085872, 2.64858, 18.260778], [4.09086, -0.054588, 19.237012], [6.139823, 1.760913, 20.08235], [6.138154, -1.003451, 21.025805], [2.06559, 1.830941, 0.958381], [4.120706, 3.640272, 1.804712], [4.118006, 0.929632, 2.811638], [2.051364, 2.707806, 3.813482], [2.035399, -0.063634, 4.441329], [4.093453, 1.882663, 15.317103], [6.154175, 3.729419, 14.014535], [2.047661, 0.957118, 13.412801], [4.101191, 2.744487, 12.381311], [4.099406, 0.052161, 11.420545], [2.049281, 1.865499, 10.536489], [4.101315, 3.677728, 9.64304], [4.102471, 0.986231, 8.693787], [6.144, 2.774142, 7.658288], [2.052786, 0.014092, 7.052231], [4.109624, 1.726654, 5.707935], [6.141782, 3.627717, 16.628944], [-0.015033, 5.45427, 17.220644], [6.142079, 7.235985, 18.261549], [6.140622, 4.535605, 19.235698], [-0.016571, 6.344952, 20.08977], [-0.014875, 3.58974, 21.031188], [4.11948, 6.427984, 0.954819], [6.166435, 8.232728, 1.81641], [6.168129, 5.518727, 2.77966], [4.117106, 7.306792, 3.825185], [4.118786, 4.509955, 4.419391], [6.147784, 6.47137, 15.319053], [-0.005723, 8.312894, 14.019256], [4.099955, 5.54835, 13.403429], [6.151877, 7.333865, 12.378186], [6.151006, 4.644298, 11.401036], [4.101464, 6.45423, 10.524017], [6.153634, 8.268465, 9.653446], [6.159149, 5.584674, 8.670043], [-0.000706, 7.364948, 7.608383], [4.103418, 4.606646, 7.036799], [6.150517, 6.359515, 5.730436], [-0.006955, 8.219618, 16.633165], [2.037044, 0.870465, 17.232385], [-0.013506, 2.649622, 18.262901], [-0.020588, -0.054977, 19.238158], [2.035615, 1.755187, 20.086959], [2.034872, -0.987118, 21.041702], [6.175, 1.831125, 0.958371], [0.014714, 3.647461, 1.811201], [0.013645, 0.931082, 2.775262], [6.185143, 2.70802, 3.816535], [6.19931, -0.06232, 4.44206], [-0.008566, 1.883307, 15.31428], [2.04693, 3.723636, 14.014869], [6.151533, 0.959599, 13.405192], [-0.00468, 2.742592, 12.38282], [-0.002149, 0.050452, 11.411757], [6.153678, 1.865865, 10.535493], [-0.001672, 3.680092, 9.654018], [-0.000996, 0.987184, 8.685143], [2.063482, 2.775062, 7.655627], [6.154947, 0.014328, 7.052814], [0.007222, 1.801787, 5.754146], [2.037388, 3.634176, 16.628432], [4.090076, 5.454557, 17.222902], [2.036073, 7.236125, 18.267583], [2.035593, 4.536259, 19.239521], [4.08711, 6.344537, 20.091367], [4.083561, 3.589162, 21.027874], [0.014674, 6.413248, 0.949051], [2.071068, 8.232593, 1.814421], [2.069901, 5.519693, 2.781465], [0.012575, 7.284437, 3.801347], [0.015059, 4.549466, 4.431398], [2.040145, 6.461425, 15.315558], [4.101266, 8.310767, 14.02265], [-0.00567, 5.549561, 13.390181], [2.048635, 7.332311, 12.378445], [2.051419, 4.643183, 11.405381], [-0.003176, 6.459375, 10.51507], [2.050741, 8.265699, 9.651283], [2.047614, 5.581834, 8.673412], [4.104099, 7.367477, 7.646173], [-0.001879, 4.584901, 7.044361], [2.071425, 6.360115, 5.733008]]}}, {"cell": "Σ5(210) tilt boundary with one Nb", "site": "in place of one Ag, 0.1 Å from site 2, 11 neighbours at 2.84–3.01 Å and the next at 3.71, +1.5 µB", "energy_from_the_grain_eV": -0.038, "dft_version": "0.2.0", "k_mesh": [4, 4, 2], "energy_eV": -666099.0350731316, "stress_GPa": [[1.2061, 0.0035, -0.0354], [0.0035, 1.1158, -0.0891], [-0.0354, -0.0891, -0.0577]], "total_site_moment_bohr_magnetons": 1.71, "start_made_by": "relaxation in the learned potential PET-OMat", "start_angstrom": {"symbols": ["Ag", "Ag", "Ag", "Ag", "Ag", "Ag", "Ag", "Ag", "Ag", "Ag", "Ag", "Ag", "Ag", "Ag", "Ag", "Ag", "Ag", "Ag", "Ag", "Ag", "Ag", "Ag", "Ag", "Ag", "Ag", "Ag", "Ag", "Ag", "Ag", "Ag", "Ag", "Ag", "Ag", "Ag", "Ag", "Ag", "Ag", "Ag", "Ag", "Ag", "Ag", "Ag", "Ag", "Ag", "Ag", "Ag", "Ag", "Ag", "Ag", "Ag", "Ag", "Ag", "Ag", "Ag", "Ag", "Ag", "Ag", "Nb", "Ag", "Ag", "Ag", "Ag", "Ag", "Ag", "Ag", "Ag", "Ag", "Ag", "Ag", "Ag", "Ag", "Ag", "Ag", "Ag", "Ag", "Ag", "Ag", "Ag", "Ag", "Ag", "Ag", "Ag", "Ag", "Ag", "Ag", "Ag", "Ag", "Ag"], "cell": [[8.2096, 0.0, 0.0], [0.0, 9.178612, 0.0], [-2.086607, -0.99435, 21.018016]], "positions": [[4.070347, 8.262584, 16.638875], [6.142006, 0.901657, 17.181711], [4.092168, 2.680936, 18.263763], [4.091336, -0.019541, 19.242273], [6.138784, 1.787742, 20.083623], [6.137859, -0.964697, 21.040109], [2.065208, 1.864679, 0.957076], [4.118914, 3.6736, 1.809586], [4.117336, 0.967343, 2.786025], [2.063658, 2.741958, 3.815781], [2.064582, -0.023893, 4.421288], [4.140296, 1.860843, 15.272812], [6.153855, 3.678509, 14.011855], [2.048271, 0.932319, 13.404535], [4.093195, 2.715387, 12.37438], [4.093564, 0.011623, 11.412106], [2.050613, 1.828976, 10.521174], [4.103238, 3.640142, 9.644365], [4.10232, 0.941899, 8.676254], [6.157571, 2.720556, 7.666638], [2.052131, -0.044957, 7.041965], [4.113561, 1.757777, 5.735867], [6.140616, 3.679837, 16.629313], [-0.019869, 5.498883, 17.254464], [6.1404, 7.28447, 18.27187], [6.139411, 4.566323, 19.236145], [-0.019128, 6.383061, 20.098532], [-0.019329, 3.6231, 21.030528], [4.119195, 6.451942, 0.953679], [6.172012, 8.261863, 1.813903], [6.170615, 5.551884, 2.779555], [4.117209, 7.330696, 3.808703], [4.116244, 4.567388, 4.419203], [6.147484, 6.512703, 15.33248], [0.006174, 8.281562, 14.024982], [4.10067, 5.515245, 13.412192], [6.15396, 7.297591, 12.393387], [6.15507, 4.605586, 11.409939], [4.106232, 6.414766, 10.529577], [6.155676, 8.226949, 9.65343], [6.156544, 5.530305, 8.683198], [-0.004985, 7.310234, 7.657182], [4.106393, 4.544915, 7.040934], [6.162509, 6.343677, 5.733663], [0.001355, 8.262364, 16.638964], [2.036589, 0.91784, 17.23857], [-0.020914, 2.680877, 18.264722], [-0.02233, -0.019819, 19.242614], [2.03438, 1.787116, 20.094412], [2.033633, -0.962675, 21.042559], [6.173382, 1.863879, 0.957799], [0.01429, 3.673831, 1.808498], [0.013432, 0.966933, 2.785372], [6.16911, 2.741975, 3.815398], [6.169725, -0.023248, 4.421089], [-0.051961, 1.860657, 15.275223], [2.048777, 3.700028, 14.014162], [6.153085, 0.906327, 13.328621], [0.005167, 2.71474, 12.375973], [0.005675, 0.01227, 11.412707], [6.155292, 1.821016, 10.54655], [-0.000852, 3.639711, 9.64522], [0.001356, 0.941964, 8.676081], [2.052757, 2.719603, 7.652377], [6.156766, -0.043462, 7.045461], [0.003446, 1.758296, 5.735637], [2.035526, 3.66533, 16.636499], [4.092649, 5.499152, 17.254298], [2.035815, 7.277928, 18.279791], [2.034301, 4.568094, 19.240658], [4.087482, 6.382325, 20.098016], [4.086, 3.622373, 21.02983], [0.014769, 6.450152, 0.950535], [2.065648, 8.262738, 1.814403], [2.065376, 5.553711, 2.781602], [0.010908, 7.330286, 3.807793], [0.013303, 4.567605, 4.41914], [2.042788, 6.452214, 15.332393], [4.09113, 8.280387, 14.025232], [-0.004977, 5.515926, 13.412276], [2.049182, 7.285914, 12.37869], [2.049824, 4.611888, 11.401101], [-0.005287, 6.415456, 10.529744], [2.050696, 8.22117, 9.639699], [2.051813, 5.533936, 8.672805], [4.11031, 7.310397, 7.658059], [-0.00321, 4.544442, 7.04111], [2.058108, 6.351215, 5.739251]]}, "relaxed_by_dft_angstrom": {"symbols": ["Ag", "Ag", "Ag", "Ag", "Ag", "Ag", "Ag", "Ag", "Ag", "Ag", "Ag", "Ag", "Ag", "Ag", "Ag", "Ag", "Ag", "Ag", "Ag", "Ag", "Ag", "Ag", "Ag", "Ag", "Ag", "Ag", "Ag", "Ag", "Ag", "Ag", "Ag", "Ag", "Ag", "Ag", "Ag", "Ag", "Ag", "Ag", "Ag", "Ag", "Ag", "Ag", "Ag", "Ag", "Ag", "Ag", "Ag", "Ag", "Ag", "Ag", "Ag", "Ag", "Ag", "Ag", "Ag", "Ag", "Ag", "Nb", "Ag", "Ag", "Ag", "Ag", "Ag", "Ag", "Ag", "Ag", "Ag", "Ag", "Ag", "Ag", "Ag", "Ag", "Ag", "Ag", "Ag", "Ag", "Ag", "Ag", "Ag", "Ag", "Ag", "Ag", "Ag", "Ag", "Ag", "Ag", "Ag", "Ag"], "cell": [[8.2096, 0.0, 0.0], [0.0, 9.178612, 0.0], [-2.086607, -0.99435, 21.018016]], "positions": [[4.073188, 8.263321, 16.636838], [6.140337, 0.905407, 17.140582], [4.095836, 2.678128, 18.268593], [4.093097, -0.022538, 19.242817], [6.138094, 1.784355, 20.080386], [6.137838, -0.965095, 21.035698], [2.064474, 1.862732, 0.965285], [4.118326, 3.673737, 1.808985], [4.117353, 0.970191, 2.790371], [2.06492, 2.750993, 3.82591], [2.064522, -0.018193, 4.42298], [4.078698, 1.888852, 15.306158], [6.153113, 3.696584, 14.018228], [2.048897, 0.937024, 13.392008], [4.0982, 2.712311, 12.378992], [4.101563, 0.006956, 11.414633], [2.049525, 1.822786, 10.515109], [4.107234, 3.631787, 9.642337], [4.104711, 0.93808, 8.672695], [6.15742, 2.721118, 7.662525], [2.051106, -0.035216, 7.03611], [4.116905, 1.780088, 5.732824], [6.140824, 3.682193, 16.626632], [-0.022586, 5.49663, 17.247937], [6.140006, 7.28736, 18.26629], [6.138862, 4.566492, 19.236442], [-0.019201, 6.380293, 20.097241], [-0.021967, 3.621599, 21.035579], [4.118761, 6.452676, 0.959356], [6.173486, 8.263954, 1.813309], [6.17103, 5.557692, 2.778882], [4.118815, 7.340061, 3.819497], [4.119283, 4.572039, 4.419301], [6.148711, 6.512757, 15.319516], [0.050494, 8.259982, 14.029136], [4.097876, 5.509184, 13.406571], [6.154236, 7.285859, 12.400403], [6.153609, 4.597905, 11.403487], [4.110457, 6.410082, 10.517483], [6.156356, 8.222639, 9.650438], [6.156765, 5.530927, 8.672629], [-0.003498, 7.314941, 7.634554], [4.108482, 4.548359, 7.03486], [6.163176, 6.354877, 5.724122], [-0.002808, 8.265335, 16.63711], [2.03599, 0.911459, 17.256428], [-0.025282, 2.676995, 18.270079], [-0.024208, -0.022696, 19.245694], [2.034653, 1.782417, 20.099605], [2.033683, -0.966544, 21.042894], [6.173835, 1.860602, 0.961858], [0.014968, 3.673404, 1.806963], [0.013831, 0.968906, 2.786486], [6.168921, 2.750179, 3.816517], [6.170257, -0.015062, 4.422337], [0.006018, 1.888771, 15.305015], [2.049623, 3.699856, 14.020339], [6.151779, 0.888858, 13.429496], [-0.00049, 2.711725, 12.380152], [-0.002327, 0.006771, 11.413267], [6.155632, 1.80584, 10.563159], [-0.005555, 3.63379, 9.643046], [-0.001542, 0.940592, 8.670216], [2.053161, 2.727514, 7.644725], [6.157424, -0.03998, 7.03847], [0.002864, 1.777645, 5.729219], [2.036345, 3.667061, 16.645605], [4.09542, 5.496326, 17.245956], [2.034733, 7.271955, 18.276924], [2.034075, 4.563251, 19.252347], [4.087458, 6.381018, 20.096491], [4.088714, 3.620981, 21.033577], [0.015034, 6.451598, 0.952622], [2.06431, 8.263626, 1.814826], [2.065035, 5.559096, 2.785869], [0.01049, 7.337687, 3.820058], [0.011371, 4.571898, 4.417686], [2.041776, 6.425462, 15.338507], [4.048201, 8.259553, 14.029051], [-0.000489, 5.509137, 13.402657], [2.049638, 7.276116, 12.346764], [2.049616, 4.598555, 11.391232], [-0.008815, 6.410224, 10.516793], [2.050711, 8.221061, 9.634752], [2.051372, 5.534695, 8.664881], [4.108702, 7.316297, 7.634222], [-0.005476, 4.545832, 7.032283], [2.060245, 6.361569, 5.729944]]}}, {"cell": "clean Σ9(221) tilt boundary", "dft_version": "0.2.0", "k_mesh": [4, 4, 2], "energy_eV": -729973.9654584253, "stress_GPa": [[0.9094, 0.0, -0.0], [0.0, -0.1898, 0.0012], [-0.0, 0.0012, -0.1653]], "total_site_moment_bohr_magnetons": 0.0, "start_made_by": "relaxation in the learned potential PET-OMat", "start_angstrom": {"symbols": ["Ag", "Ag", "Ag", "Ag", "Ag", "Ag", "Ag", "Ag", "Ag", "Ag", "Ag", "Ag", "Ag", "Ag", "Ag", "Ag", "Ag", "Ag", "Ag", "Ag", "Ag", "Ag", "Ag", "Ag", "Ag", "Ag", "Ag", "Ag", "Ag", "Ag", "Ag", "Ag", "Ag", "Ag", "Ag", "Ag", "Ag", "Ag", "Ag", "Ag", "Ag", "Ag", "Ag", "Ag", "Ag", "Ag", "Ag", "Ag", "Ag", "Ag", "Ag", "Ag", "Ag", "Ag", "Ag", "Ag", "Ag", "Ag", "Ag", "Ag", "Ag", "Ag", "Ag", "Ag", "Ag", "Ag", "Ag", "Ag", "Ag", "Ag", "Ag", "Ag", "Ag", "Ag", "Ag", "Ag", "Ag", "Ag", "Ag", "Ag", "Ag", "Ag", "Ag", "Ag", "Ag", "Ag", "Ag", "Ag", "Ag", "Ag", "Ag", "Ag", "Ag", "Ag", "Ag", "Ag"], "cell": [[8.707596, 0.0, -0.0], [-0.0, 8.707596, -0.0], [0.0, -0.87076, 22.539511]], "positions": [[0.721107, 5.164327, 16.982692], [2.172373, 0.85327, 18.207372], [0.721107, 3.188183, 18.85959], [2.172373, 5.669962, 19.395938], [0.721107, -0.659623, 20.12996], [2.172373, 1.745143, 20.911504], [0.721107, 4.210205, 21.51801], [2.172373, 6.636723, 22.15543], [0.721107, 1.18628, 0.41057], [2.172373, 3.612797, 1.04799], [0.721107, 6.07786, 1.654497], [2.172373, 8.482626, 2.43604], [0.721107, 2.153041, 3.170062], [2.172373, 4.634819, 3.706411], [0.721107, 6.969732, 4.358628], [2.172373, 2.658675, 5.583309], [2.172373, 7.520952, 16.382705], [0.721107, 1.277627, 15.784224], [2.172373, 3.648886, 15.05628], [0.721107, 6.07953, 14.312937], [2.172373, -0.187838, 13.683051], [0.721107, 2.218915, 13.018023], [2.172373, 4.634779, 12.289835], [0.721107, 7.057175, 11.613167], [2.172373, 0.765828, 10.952833], [0.721107, 3.188224, 10.276165], [2.172373, 5.604088, 9.547977], [0.721107, 8.010841, 8.882949], [2.172373, 1.743473, 8.253064], [0.721107, 4.174116, 7.50972], [2.172373, 6.545376, 6.781776], [0.721107, 0.302051, 6.183296], [3.623639, 5.164327, 16.982692], [5.074905, 0.85327, 18.207372], [3.623639, 3.188183, 18.85959], [5.074905, 5.669962, 19.395938], [3.623639, -0.659623, 20.12996], [5.074905, 1.745143, 20.911504], [3.623639, 4.210205, 21.51801], [5.074905, 6.636723, 22.15543], [3.623639, 1.18628, 0.41057], [5.074905, 3.612797, 1.04799], [3.623639, 6.07786, 1.654497], [5.074905, 8.482626, 2.43604], [3.623639, 2.153041, 3.170062], [5.074905, 4.634819, 3.706411], [3.623639, 6.969732, 4.358628], [5.074905, 2.658675, 5.583309], [5.074905, 7.520952, 16.382705], [3.623639, 1.277627, 15.784224], [5.074905, 3.648886, 15.05628], [3.623639, 6.07953, 14.312937], [5.074905, -0.187838, 13.683051], [3.623639, 2.218915, 13.018023], [5.074905, 4.634779, 12.289835], [3.623639, 7.057175, 11.613167], [5.074905, 0.765828, 10.952833], [3.623639, 3.188224, 10.276165], [5.074905, 5.604088, 9.547977], [3.623639, 8.010841, 8.882949], [5.074905, 1.743473, 8.253064], [3.623639, 4.174116, 7.50972], [5.074905, 6.545376, 6.781776], [3.623639, 0.302051, 6.183296], [6.526171, 5.164327, 16.982692], [7.977437, 0.85327, 18.207372], [6.526171, 3.188183, 18.85959], [7.977437, 5.669962, 19.395938], [6.526171, -0.659623, 20.12996], [7.977437, 1.745143, 20.911504], [6.526171, 4.210205, 21.51801], [7.977437, 6.636723, 22.15543], [6.526171, 1.18628, 0.41057], [7.977437, 3.612797, 1.04799], [6.526171, 6.07786, 1.654497], [7.977437, 8.482626, 2.43604], [6.526171, 2.153041, 3.170062], [7.977437, 4.634819, 3.706411], [6.526171, 6.969732, 4.358628], [7.977437, 2.658675, 5.583309], [7.977437, 7.520952, 16.382705], [6.526171, 1.277627, 15.784224], [7.977437, 3.648886, 15.05628], [6.526171, 6.07953, 14.312937], [7.977437, -0.187838, 13.683051], [6.526171, 2.218915, 13.018023], [7.977437, 4.634779, 12.289835], [6.526171, 7.057175, 11.613167], [7.977437, 0.765828, 10.952833], [6.526171, 3.188224, 10.276165], [7.977437, 5.604088, 9.547977], [6.526171, 8.010841, 8.882949], [7.977437, 1.743473, 8.253064], [6.526171, 4.174116, 7.50972], [7.977437, 6.545376, 6.781776], [6.526171, 0.302051, 6.183296]]}, "relaxed_by_dft_angstrom": {"symbols": ["Ag", "Ag", "Ag", "Ag", "Ag", "Ag", "Ag", "Ag", "Ag", "Ag", "Ag", "Ag", "Ag", "Ag", "Ag", "Ag", "Ag", "Ag", "Ag", "Ag", "Ag", "Ag", "Ag", "Ag", "Ag", "Ag", "Ag", "Ag", "Ag", "Ag", "Ag", "Ag", "Ag", "Ag", "Ag", "Ag", "Ag", "Ag", "Ag", "Ag", "Ag", "Ag", "Ag", "Ag", "Ag", "Ag", "Ag", "Ag", "Ag", "Ag", "Ag", "Ag", "Ag", "Ag", "Ag", "Ag", "Ag", "Ag", "Ag", "Ag", "Ag", "Ag", "Ag", "Ag", "Ag", "Ag", "Ag", "Ag", "Ag", "Ag", "Ag", "Ag", "Ag", "Ag", "Ag", "Ag", "Ag", "Ag", "Ag", "Ag", "Ag", "Ag", "Ag", "Ag", "Ag", "Ag", "Ag", "Ag", "Ag", "Ag", "Ag", "Ag", "Ag", "Ag", "Ag", "Ag"], "cell": [[8.707596, 0.0, 0.0], [0.0, 8.707596, 0.0], [0.0, -0.87076, 22.539511]], "positions": [[0.721107, 5.164327, 16.982692], [2.172373, 0.85327, 18.207372], [0.721107, 3.188183, 18.85959], [2.172373, 5.669962, 19.395938], [0.721107, -0.659623, 20.12996], [2.172373, 1.745143, 20.911504], [0.721107, 4.210205, 21.51801], [2.172373, 6.636723, 22.15543], [0.721107, 1.18628, 0.41057], [2.172373, 3.612797, 1.04799], [0.721107, 6.07786, 1.654497], [2.172373, 8.482626, 2.43604], [0.721107, 2.153041, 3.170062], [2.172373, 4.634819, 3.706411], [0.721107, 6.969732, 4.358628], [2.172373, 2.658675, 5.583309], [2.172373, 7.520952, 16.382705], [0.721107, 1.277627, 15.784224], [2.172373, 3.648886, 15.05628], [0.721107, 6.07953, 14.312937], [2.172373, -0.187838, 13.683051], [0.721107, 2.218915, 13.018023], [2.172373, 4.634779, 12.289835], [0.721107, 7.057175, 11.613167], [2.172373, 0.765828, 10.952833], [0.721107, 3.188224, 10.276165], [2.172373, 5.604088, 9.547977], [0.721107, 8.010841, 8.882949], [2.172373, 1.743473, 8.253064], [0.721107, 4.174116, 7.50972], [2.172373, 6.545376, 6.781776], [0.721107, 0.302051, 6.183296], [3.623639, 5.164327, 16.982692], [5.074905, 0.85327, 18.207372], [3.623639, 3.188183, 18.85959], [5.074905, 5.669962, 19.395938], [3.623639, -0.659623, 20.12996], [5.074905, 1.745143, 20.911504], [3.623639, 4.210205, 21.51801], [5.074905, 6.636723, 22.15543], [3.623639, 1.18628, 0.41057], [5.074905, 3.612797, 1.04799], [3.623639, 6.07786, 1.654497], [5.074905, 8.482626, 2.43604], [3.623639, 2.153041, 3.170062], [5.074905, 4.634819, 3.706411], [3.623639, 6.969732, 4.358628], [5.074905, 2.658675, 5.583309], [5.074905, 7.520952, 16.382705], [3.623639, 1.277627, 15.784224], [5.074905, 3.648886, 15.05628], [3.623639, 6.07953, 14.312937], [5.074905, -0.187838, 13.683051], [3.623639, 2.218915, 13.018023], [5.074905, 4.634779, 12.289835], [3.623639, 7.057175, 11.613167], [5.074905, 0.765828, 10.952833], [3.623639, 3.188224, 10.276165], [5.074905, 5.604088, 9.547977], [3.623639, 8.010841, 8.882949], [5.074905, 1.743473, 8.253064], [3.623639, 4.174116, 7.50972], [5.074905, 6.545376, 6.781776], [3.623639, 0.302051, 6.183296], [6.526171, 5.164327, 16.982692], [7.977437, 0.85327, 18.207372], [6.526171, 3.188183, 18.85959], [7.977437, 5.669962, 19.395938], [6.526171, -0.659623, 20.12996], [7.977437, 1.745143, 20.911504], [6.526171, 4.210205, 21.51801], [7.977437, 6.636723, 22.15543], [6.526171, 1.18628, 0.41057], [7.977437, 3.612797, 1.04799], [6.526171, 6.07786, 1.654497], [7.977437, 8.482626, 2.43604], [6.526171, 2.153041, 3.170062], [7.977437, 4.634819, 3.706411], [6.526171, 6.969732, 4.358628], [7.977437, 2.658675, 5.583309], [7.977437, 7.520952, 16.382705], [6.526171, 1.277627, 15.784224], [7.977437, 3.648886, 15.05628], [6.526171, 6.07953, 14.312937], [7.977437, -0.187838, 13.683051], [6.526171, 2.218915, 13.018023], [7.977437, 4.634779, 12.289835], [6.526171, 7.057175, 11.613167], [7.977437, 0.765828, 10.952833], [6.526171, 3.188224, 10.276165], [7.977437, 5.604088, 9.547977], [6.526171, 8.010841, 8.882949], [7.977437, 1.743473, 8.253064], [6.526171, 4.174116, 7.50972], [7.977437, 6.545376, 6.781776], [6.526171, 0.302051, 6.183296]]}}, {"cell": "Σ9(221) tilt boundary with one Nb", "site": "in place of one Ag, 0.0 Å from site 10, with like sites only 2.90 Å apart, 12 neighbours at 2.86–2.95 Å and the next at 4.04, +1.5 µB", "energy_from_the_grain_eV": 0.027, "dft_version": "0.2.0", "k_mesh": [4, 4, 2], "energy_eV": -726931.6990993745, "stress_GPa": [[0.7016, -0.0, -0.0], [-0.0, -0.2586, -0.0147], [-0.0, -0.0147, -0.1324]], "total_site_moment_bohr_magnetons": 1.79, "start_made_by": "relaxation in the learned potential PET-OMat", "start_angstrom": {"symbols": ["Ag", "Ag", "Ag", "Ag", "Ag", "Ag", "Ag", "Ag", "Ag", "Ag", "Ag", "Ag", "Ag", "Ag", "Ag", "Ag", "Ag", "Ag", "Ag", "Ag", "Ag", "Ag", "Ag", "Ag", "Ag", "Ag", "Ag", "Ag", "Ag", "Ag", "Ag", "Ag", "Ag", "Ag", "Ag", "Ag", "Ag", "Ag", "Ag", "Ag", "Ag", "Ag", "Ag", "Ag", "Ag", "Ag", "Ag", "Ag", "Ag", "Ag", "Ag", "Ag", "Ag", "Ag", "Ag", "Ag", "Ag", "Ag", "Ag", "Ag", "Ag", "Ag", "Ag", "Ag", "Ag", "Ag", "Ag", "Ag", "Ag", "Ag", "Ag", "Ag", "Ag", "Nb", "Ag", "Ag", "Ag", "Ag", "Ag", "Ag", "Ag", "Ag", "Ag", "Ag", "Ag", "Ag", "Ag", "Ag", "Ag", "Ag", "Ag", "Ag", "Ag", "Ag", "Ag", "Ag"], "cell": [[8.707596, 0.0, 0.0], [0.0, 8.707596, 0.0], [0.0, -0.87076, 22.539511]], "positions": [[0.721803, 5.159207, 16.988421], [2.173977, 0.857829, 18.210917], [0.722834, 3.190864, 18.866512], [2.172472, 5.678208, 19.39728], [0.722055, -0.654991, 20.133003], [2.17385, 1.749726, 20.913473], [0.712686, 4.207719, 21.532913], [2.174424, 6.636124, 22.160416], [0.719713, 1.201121, 0.412881], [2.166832, 3.622356, 1.056316], [0.719789, 6.079399, 1.668378], [2.175135, 8.498206, 2.431802], [0.717757, 2.168527, 3.173491], [2.178885, 4.647845, 3.722699], [0.725592, 6.996136, 4.359708], [2.179214, 2.666197, 5.596003], [2.174278, 7.519336, 16.389447], [0.723725, 1.273654, 15.784287], [2.173541, 3.646742, 15.05899], [0.723458, 6.076246, 14.318988], [2.174222, -0.190021, 13.686178], [0.722489, 2.218322, 13.019493], [2.173927, 4.634878, 12.29233], [0.721791, 7.05717, 11.619088], [2.173013, 0.765236, 10.956115], [0.721172, 3.190835, 10.278458], [2.171938, 5.607473, 9.550858], [0.72098, 8.009214, 8.88815], [2.171614, 1.744885, 8.260142], [0.720508, 4.178338, 7.508868], [2.174024, 6.545582, 6.778309], [0.725498, 0.306667, 6.193132], [3.624583, 5.162908, 16.982956], [5.075189, 0.857829, 18.210917], [3.624583, 3.193751, 18.865974], [5.076694, 5.678208, 19.39728], [3.624583, -0.653651, 20.141141], [5.075316, 1.749726, 20.913473], [3.624583, 4.212639, 21.515943], [5.074742, 6.636124, 22.160416], [3.624583, 1.192411, 0.40986], [5.082334, 3.622356, 1.056316], [3.624583, 6.089281, 1.662523], [5.074031, 8.498206, 2.431802], [3.624583, 2.164226, 3.184786], [5.070281, 4.647845, 3.722699], [3.624583, 6.987996, 4.356452], [5.069952, 2.666197, 5.596003], [5.074888, 7.519336, 16.389447], [3.624583, 1.27442, 15.785301], [5.075625, 3.646742, 15.05899], [3.624583, 6.07813, 14.315311], [5.074944, -0.190021, 13.686178], [3.624583, 2.218972, 13.019452], [5.075239, 4.634878, 12.29233], [3.624583, 7.057547, 11.613168], [5.076153, 0.765236, 10.956115], [3.624583, 3.18952, 10.277774], [5.077228, 5.607473, 9.550858], [3.624583, 8.012765, 8.878768], [5.077552, 1.744885, 8.260142], [3.624583, 4.180115, 7.520506], [5.075142, 6.545582, 6.778309], [3.624583, 0.310631, 6.182619], [6.527363, 5.159207, 16.988421], [7.978381, 0.855934, 18.204837], [6.526332, 3.190864, 18.866512], [7.978381, 5.678227, 19.398041], [6.527111, -0.654991, 20.133003], [7.978381, 1.755012, 20.923455], [6.53648, 4.207719, 21.532913], [7.978381, 6.642802, 22.162047], [6.529453, 1.201121, 0.412881], [7.978381, 3.621447, 1.092012], [6.529377, 6.079399, 1.668378], [7.978381, 8.495053, 2.438792], [6.531409, 2.168527, 3.173491], [7.978381, 4.654007, 3.744454], [6.523574, 6.996136, 4.359708], [7.978381, 2.653807, 5.588639], [7.978381, 7.516341, 16.38221], [6.525441, 1.273654, 15.784287], [7.978381, 3.646261, 15.058027], [6.525707, 6.076246, 14.318988], [7.978381, -0.188685, 13.685641], [6.526677, 2.218322, 13.019493], [7.978381, 4.63501, 12.29362], [6.527375, 7.05717, 11.619088], [7.978381, 0.767504, 10.954419], [6.527994, 3.190835, 10.278458], [7.978381, 5.605196, 9.551271], [6.528186, 8.009214, 8.88815], [7.978381, 1.744974, 8.25533], [6.528658, 4.178338, 7.508868], [7.978381, 6.545567, 6.777368], [6.523668, 0.306667, 6.193132]]}, "relaxed_by_dft_angstrom": {"symbols": ["Ag", "Ag", "Ag", "Ag", "Ag", "Ag", "Ag", "Ag", "Ag", "Ag", "Ag", "Ag", "Ag", "Ag", "Ag", "Ag", "Ag", "Ag", "Ag", "Ag", "Ag", "Ag", "Ag", "Ag", "Ag", "Ag", "Ag", "Ag", "Ag", "Ag", "Ag", "Ag", "Ag", "Ag", "Ag", "Ag", "Ag", "Ag", "Ag", "Ag", "Ag", "Ag", "Ag", "Ag", "Ag", "Ag", "Ag", "Ag", "Ag", "Ag", "Ag", "Ag", "Ag", "Ag", "Ag", "Ag", "Ag", "Ag", "Ag", "Ag", "Ag", "Ag", "Ag", "Ag", "Ag", "Ag", "Ag", "Ag", "Ag", "Ag", "Ag", "Ag", "Ag", "Nb", "Ag", "Ag", "Ag", "Ag", "Ag", "Ag", "Ag", "Ag", "Ag", "Ag", "Ag", "Ag", "Ag", "Ag", "Ag", "Ag", "Ag", "Ag", "Ag", "Ag", "Ag", "Ag"], "cell": [[8.707596, 0.0, 0.0], [0.0, 8.707596, 0.0], [0.0, -0.87076, 22.539511]], "positions": [[0.721805, 5.159787, 16.986518], [2.17652, 0.859807, 18.215123], [0.722408, 3.192486, 18.857002], [2.174176, 5.689569, 19.390715], [0.718643, -0.66214, 20.124478], [2.171219, 1.752229, 20.912805], [0.717088, 4.212091, 21.523787], [2.175736, 6.635419, 22.15859], [0.72488, 1.18767, 0.406067], [2.176581, 3.61757, 1.0577], [0.721675, 6.090676, 1.669507], [2.178479, 8.50229, 2.440774], [0.721617, 2.148958, 3.193439], [2.172957, 4.645528, 3.719816], [0.725823, 6.998029, 4.355434], [2.180071, 2.671573, 5.595876], [2.175199, 7.523007, 16.405295], [0.72285, 1.276747, 15.789992], [2.174656, 3.642821, 15.069141], [0.726112, 6.07988, 14.324918], [2.175165, -0.187392, 13.691657], [0.724722, 2.219589, 13.020854], [2.175131, 4.632258, 12.297554], [0.720728, 7.057176, 11.624119], [2.173083, 0.76285, 10.952093], [0.721602, 3.191802, 10.277092], [2.171915, 5.60694, 9.556066], [0.719244, 8.006462, 8.884098], [2.171385, 1.740622, 8.254943], [0.721702, 4.184048, 7.506049], [2.173168, 6.542797, 6.773532], [0.724817, 0.308938, 6.182542], [3.624583, 5.1685, 16.980314], [5.072646, 0.859807, 18.215123], [3.624583, 3.199235, 18.852668], [5.07499, 5.689569, 19.390715], [3.624583, -0.657896, 20.130136], [5.077947, 1.752229, 20.912805], [3.624583, 4.210623, 21.510533], [5.07343, 6.635419, 22.15859], [3.624583, 1.189943, 0.405179], [5.072585, 3.61757, 1.0577], [3.624583, 6.086182, 1.657467], [5.070687, 8.50229, 2.440774], [3.624583, 2.160886, 3.183356], [5.076209, 4.645528, 3.719816], [3.624583, 6.978476, 4.352894], [5.069095, 2.671573, 5.595876], [5.073967, 7.523007, 16.405295], [3.624583, 1.281665, 15.789913], [5.07451, 3.642821, 15.069141], [3.624583, 6.084234, 14.315825], [5.074001, -0.187392, 13.691657], [3.624583, 2.220383, 13.013669], [5.074035, 4.632258, 12.297554], [3.624583, 7.059763, 11.612373], [5.076083, 0.76285, 10.952093], [3.624583, 3.189615, 10.268339], [5.077251, 5.60694, 9.556066], [3.624583, 8.010221, 8.867412], [5.077781, 1.740622, 8.254943], [3.624583, 4.187666, 7.512046], [5.075998, 6.542797, 6.773532], [3.624583, 0.310326, 6.16329], [6.527361, 5.159787, 16.986518], [7.978381, 0.854475, 18.206653], [6.526758, 3.192486, 18.857002], [7.978381, 5.678297, 19.392416], [6.530523, -0.66214, 20.124478], [7.978381, 1.75399, 20.914569], [6.532078, 4.212091, 21.523787], [7.978381, 6.637635, 22.161974], [6.524286, 1.18767, 0.406067], [7.978381, 3.614243, 1.100467], [6.527491, 6.090676, 1.669507], [7.978381, 8.506544, 2.441724], [6.527549, 2.148958, 3.193439], [7.978381, 4.656941, 3.767833], [6.523343, 6.998029, 4.355434], [7.978381, 2.659116, 5.599499], [7.978381, 7.517646, 16.390668], [6.526316, 1.276747, 15.789992], [7.978381, 3.638916, 15.071377], [6.523054, 6.07988, 14.324918], [7.978381, -0.186466, 13.690044], [6.524444, 2.219589, 13.020854], [7.978381, 4.633973, 12.307291], [6.528438, 7.057176, 11.624119], [7.978381, 0.769233, 10.957096], [6.527564, 3.191802, 10.277092], [7.978381, 5.602797, 9.557699], [6.529922, 8.006462, 8.884098], [7.978381, 1.741058, 8.258094], [6.527464, 4.184048, 7.506049], [7.978381, 6.539778, 6.768826], [6.524349, 0.308938, 6.182542]]}}, {"cell": "Σ9(221) tilt boundary with one Nb", "site": "in place of one Ag, 0.0 Å from site 8, with like sites only 2.90 Å apart, 12 neighbours at 2.84–2.93 Å and the next at 4.04, +1.4 µB", "energy_from_the_grain_eV": 0.083, "dft_version": "0.2.0", "k_mesh": [4, 4, 2], "energy_eV": -726931.6432474843, "stress_GPa": [[0.6893, -0.0, -0.0], [-0.0, -0.3436, 0.0421], [-0.0, 0.0421, -0.1082]], "total_site_moment_bohr_magnetons": 1.71, "start_made_by": "relaxation in the learned potential PET-OMat", "start_angstrom": {"symbols": ["Ag", "Ag", "Ag", "Ag", "Ag", "Ag", "Ag", "Ag", "Ag", "Ag", "Ag", "Ag", "Ag", "Ag", "Ag", "Ag", "Ag", "Ag", "Ag", "Ag", "Ag", "Ag", "Ag", "Ag", "Ag", "Ag", "Ag", "Ag", "Ag", "Ag", "Ag", "Ag", "Ag", "Ag", "Ag", "Ag", "Ag", "Ag", "Ag", "Ag", "Ag", "Ag", "Ag", "Ag", "Ag", "Ag", "Ag", "Ag", "Ag", "Ag", "Ag", "Ag", "Ag", "Ag", "Ag", "Ag", "Ag", "Ag", "Ag", "Ag", "Ag", "Ag", "Ag", "Ag", "Ag", "Ag", "Ag", "Ag", "Ag", "Ag", "Ag", "Ag", "Ag", "Ag", "Ag", "Ag", "Ag", "Ag", "Ag", "Ag", "Ag", "Ag", "Ag", "Ag", "Ag", "Ag", "Ag", "Ag", "Ag", "Ag", "Ag", "Ag", "Nb", "Ag", "Ag", "Ag"], "cell": [[8.707596, 0.0, 0.0], [0.0, 8.707596, 0.0], [0.0, -0.87076, 22.539511]], "positions": [[0.722083, 5.16371, 16.985066], [2.172778, 0.86488, 18.210348], [0.722317, 3.196094, 18.867507], [2.172964, 5.677923, 19.396232], [0.721501, -0.652915, 20.129271], [2.172906, 1.749226, 20.91621], [0.721989, 4.21621, 21.521889], [2.173804, 6.645173, 22.155046], [0.722697, 1.189774, 0.412096], [2.174834, 3.619237, 1.048042], [0.724163, 6.087398, 1.653688], [2.172301, 8.488727, 2.444469], [0.720949, 2.160245, 3.16399], [2.176277, 4.638784, 3.701938], [0.725089, 6.969568, 4.362627], [2.17239, 2.668344, 5.580748], [2.172244, 7.52315, 16.396498], [0.722713, 1.277908, 15.787898], [2.173971, 3.650158, 15.060249], [0.72309, 6.082206, 14.319567], [2.174285, -0.186029, 13.689796], [0.723954, 2.218572, 13.029469], [2.179109, 4.641295, 12.302934], [0.724004, 7.054633, 11.623905], [2.174887, 0.766009, 10.958383], [0.723813, 3.189511, 10.288578], [2.176135, 5.600523, 9.55413], [0.719167, 8.015256, 8.891797], [2.165965, 1.745439, 8.251709], [0.715421, 4.16743, 7.518549], [2.175665, 6.555705, 6.787865], [0.714463, 0.309608, 6.195491], [3.624583, 5.161526, 16.986173], [5.076388, 0.86488, 18.210348], [3.624583, 3.194592, 18.869498], [5.076202, 5.677923, 19.396232], [3.624583, -0.652027, 20.129403], [5.07626, 1.749226, 20.91621], [3.624583, 4.218734, 21.518471], [5.075362, 6.645173, 22.155046], [3.624583, 1.190222, 0.417519], [5.074332, 3.619237, 1.048042], [3.624583, 6.087711, 1.652263], [5.076865, 8.488727, 2.444469], [3.624583, 2.154002, 3.181068], [5.072889, 4.638784, 3.701938], [3.624583, 6.9715, 4.364356], [5.076776, 2.668344, 5.580748], [5.076922, 7.52315, 16.396498], [3.624583, 1.278977, 15.788206], [5.075194, 3.650158, 15.060249], [3.624583, 6.089695, 14.328561], [5.074881, -0.186029, 13.689796], [3.624583, 2.222137, 13.021118], [5.070057, 4.641295, 12.302934], [3.624583, 7.060465, 11.616369], [5.074279, 0.766009, 10.958383], [3.624583, 3.185618, 10.28149], [5.073031, 5.600523, 9.55413], [3.624583, 8.010716, 8.884588], [5.0832, 1.745439, 8.251709], [3.624583, 4.184173, 7.505379], [5.073501, 6.555705, 6.787865], [3.624583, 0.317291, 6.169491], [6.527083, 5.16371, 16.985066], [7.978381, 0.865996, 18.209433], [6.526849, 3.196094, 18.867507], [7.978381, 5.676325, 19.398396], [6.527665, -0.652915, 20.129271], [7.978381, 1.750703, 20.917321], [6.527177, 4.21621, 21.521889], [7.978381, 6.642415, 22.155585], [6.526469, 1.189774, 0.412096], [7.978381, 3.619128, 1.051029], [6.525003, 6.087398, 1.653688], [7.978381, 8.483519, 2.436731], [6.528217, 2.160245, 3.16399], [7.978381, 4.640911, 3.700947], [6.524077, 6.969568, 4.362627], [7.978381, 2.662094, 5.580359], [7.978381, 7.519925, 16.400104], [6.526453, 1.277908, 15.787898], [7.978381, 3.65085, 15.059883], [6.526076, 6.082206, 14.319567], [7.978381, -0.190541, 13.703401], [6.525212, 2.218572, 13.029469], [7.978381, 4.636498, 12.300162], [6.525161, 7.054633, 11.623905], [7.978381, 0.762715, 10.973728], [6.525353, 3.189511, 10.288578], [7.978381, 5.602345, 9.559212], [6.529999, 8.015256, 8.891797], [7.978381, 1.748552, 8.274935], [6.533745, 4.16743, 7.518549], [7.978381, 6.543913, 6.78964], [6.534703, 0.309608, 6.195491]]}, "relaxed_by_dft_angstrom": {"symbols": ["Ag", "Ag", "Ag", "Ag", "Ag", "Ag", "Ag", "Ag", "Ag", "Ag", "Ag", "Ag", "Ag", "Ag", "Ag", "Ag", "Ag", "Ag", "Ag", "Ag", "Ag", "Ag", "Ag", "Ag", "Ag", "Ag", "Ag", "Ag", "Ag", "Ag", "Ag", "Ag", "Ag", "Ag", "Ag", "Ag", "Ag", "Ag", "Ag", "Ag", "Ag", "Ag", "Ag", "Ag", "Ag", "Ag", "Ag", "Ag", "Ag", "Ag", "Ag", "Ag", "Ag", "Ag", "Ag", "Ag", "Ag", "Ag", "Ag", "Ag", "Ag", "Ag", "Ag", "Ag", "Ag", "Ag", "Ag", "Ag", "Ag", "Ag", "Ag", "Ag", "Ag", "Ag", "Ag", "Ag", "Ag", "Ag", "Ag", "Ag", "Ag", "Ag", "Ag", "Ag", "Ag", "Ag", "Ag", "Ag", "Ag", "Ag", "Ag", "Ag", "Nb", "Ag", "Ag", "Ag"], "cell": [[8.707596, 0.0, 0.0], [0.0, 8.707596, 0.0], [0.0, -0.87076, 22.539511]], "positions": [[0.724324, 5.169225, 16.985983], [2.172007, 0.866053, 18.215034], [0.720919, 3.198853, 18.851715], [2.17366, 5.68959, 19.393895], [0.721704, -0.657221, 20.127332], [2.171638, 1.753836, 20.911195], [0.72452, 4.219356, 21.514728], [2.176285, 6.64629, 22.161413], [0.720516, 1.187381, 0.405567], [2.173995, 3.616925, 1.051298], [0.726272, 6.083538, 1.655353], [2.174149, 8.49324, 2.446796], [0.723441, 2.149716, 3.164521], [2.17935, 4.631846, 3.714292], [0.727025, 6.959894, 4.354422], [2.167483, 2.663157, 5.589997], [2.172109, 7.528437, 16.407421], [0.721382, 1.281389, 15.795105], [2.174191, 3.6454, 15.07166], [0.723608, 6.086233, 14.324912], [2.175446, -0.183948, 13.691141], [0.724813, 2.218683, 13.030653], [2.179452, 4.642398, 12.310943], [0.720575, 7.053178, 11.62455], [2.169901, 0.763786, 10.954038], [0.725958, 3.19269, 10.290861], [2.176208, 5.596952, 9.558913], [0.720341, 8.00272, 8.885798], [2.17341, 1.743439, 8.255656], [0.719649, 4.189275, 7.505748], [2.177899, 6.5552, 6.783412], [0.72311, 0.301623, 6.169743], [3.624583, 5.168327, 16.985502], [5.077159, 0.866053, 18.215034], [3.624583, 3.198542, 18.855357], [5.075506, 5.68959, 19.393895], [3.624583, -0.653256, 20.123468], [5.077528, 1.753836, 20.911195], [3.624583, 4.218781, 21.511979], [5.072881, 6.64629, 22.161413], [3.624583, 1.194925, 0.412477], [5.075171, 3.616925, 1.051298], [3.624583, 6.082194, 1.656414], [5.075017, 8.49324, 2.446796], [3.624583, 2.147608, 3.188571], [5.069816, 4.631846, 3.714292], [3.624583, 6.974026, 4.359766], [5.081683, 2.663157, 5.589997], [5.077057, 7.528437, 16.407421], [3.624583, 1.283624, 15.793188], [5.074975, 3.6454, 15.07166], [3.624583, 6.094473, 14.333877], [5.07372, -0.183948, 13.691141], [3.624583, 2.22496, 13.018431], [5.069713, 4.642398, 12.310943], [3.624583, 7.0615, 11.617492], [5.079265, 0.763786, 10.954038], [3.624583, 3.183834, 10.280685], [5.072958, 5.596952, 9.558913], [3.624583, 8.009116, 8.881441], [5.075756, 1.743439, 8.255656], [3.624583, 4.184861, 7.506028], [5.071267, 6.5552, 6.783412], [3.624583, 0.312554, 6.167457], [6.524841, 5.169225, 16.985983], [7.978381, 0.86176, 18.215394], [6.528247, 3.198853, 18.851715], [7.978381, 5.686587, 19.393532], [6.527462, -0.657221, 20.127332], [7.978381, 1.756791, 20.91298], [6.524646, 4.219356, 21.514728], [7.978381, 6.640122, 22.161679], [6.52865, 1.187381, 0.405567], [7.978381, 3.61767, 1.051813], [6.522894, 6.083538, 1.655353], [7.978381, 8.486736, 2.449124], [6.525725, 2.149716, 3.164521], [7.978381, 4.638752, 3.701909], [6.522141, 6.959894, 4.354422], [7.978381, 2.666899, 5.565785], [7.978381, 7.520812, 16.415272], [6.527783, 1.281389, 15.795105], [7.978381, 3.645445, 15.077582], [6.525558, 6.086233, 14.324912], [7.978381, -0.188341, 13.710311], [6.524353, 2.218683, 13.030653], [7.978381, 4.629099, 12.313777], [6.528591, 7.053178, 11.62455], [7.978381, 0.761959, 10.974538], [6.523208, 3.19269, 10.290861], [7.978381, 5.597504, 9.56337], [6.528825, 8.00272, 8.885798], [7.978381, 1.749234, 8.250842], [6.529517, 4.189275, 7.505748], [7.978381, 6.542815, 6.778557], [6.526056, 0.301623, 6.169743]]}}, {"cell": "Σ9(221) tilt boundary with one Nb", "site": "in place of one Ag, 0.1 Å from site 5, with like sites only 2.90 Å apart, 12 neighbours at 2.87–3.39 Å and the next at 3.96, +1.6 µB", "energy_from_the_grain_eV": 0.119, "dft_version": "0.2.0", "k_mesh": [4, 4, 2], "energy_eV": -726931.6069762703, "stress_GPa": [[0.7347, -0.0, -0.0], [-0.0, -0.2642, -0.0855], [-0.0, -0.0855, -0.1389]], "total_site_moment_bohr_magnetons": 1.96, "start_made_by": "relaxation in the learned potential PET-OMat", "start_angstrom": {"symbols": ["Ag", "Ag", "Ag", "Nb", "Ag", "Ag", "Ag", "Ag", "Ag", "Ag", "Ag", "Ag", "Ag", "Ag", "Ag", "Ag", "Ag", "Ag", "Ag", "Ag", "Ag", "Ag", "Ag", "Ag", "Ag", "Ag", "Ag", "Ag", "Ag", "Ag", "Ag", "Ag", "Ag", "Ag", "Ag", "Ag", "Ag", "Ag", "Ag", "Ag", "Ag", "Ag", "Ag", "Ag", "Ag", "Ag", "Ag", "Ag", "Ag", "Ag", "Ag", "Ag", "Ag", "Ag", "Ag", "Ag", "Ag", "Ag", "Ag", "Ag", "Ag", "Ag", "Ag", "Ag", "Ag", "Ag", "Ag", "Ag", "Ag", "Ag", "Ag", "Ag", "Ag", "Ag", "Ag", "Ag", "Ag", "Ag", "Ag", "Ag", "Ag", "Ag", "Ag", "Ag", "Ag", "Ag", "Ag", "Ag", "Ag", "Ag", "Ag", "Ag", "Ag", "Ag", "Ag", "Ag"], "cell": [[8.707596, 0.0, 0.0], [0.0, 8.707596, 0.0], [0.0, -0.87076, 22.539511]], "positions": [[0.721375, 5.135761, 16.973373], [2.173317, 0.894168, 18.211673], [0.720662, 3.210737, 18.878137], [2.173317, 5.714009, 19.39501], [0.725181, -0.627636, 20.120159], [2.173317, 1.779691, 20.923144], [0.731669, 4.24668, 21.513828], [2.173317, 6.66678, 22.166478], [0.72126, 1.215621, 0.413276], [2.173317, 3.630041, 1.062772], [0.719991, 6.093974, 1.664051], [2.173317, 8.501199, 2.441845], [0.718818, 2.166135, 3.17333], [2.173317, 4.646421, 3.715957], [0.721372, 6.984132, 4.360127], [2.173317, 2.661364, 5.58553], [2.173317, 7.489388, 16.481082], [0.7204, 1.250171, 15.783741], [2.173317, 3.621198, 15.058181], [0.723063, 6.071879, 14.32343], [2.173317, -0.208919, 13.71324], [0.722717, 2.199189, 13.020301], [2.173317, 4.622548, 12.303683], [0.723938, 7.0487, 11.624795], [2.173317, 0.753842, 10.961921], [0.723165, 3.180681, 10.284377], [2.173317, 5.598272, 9.55976], [0.723021, 8.004373, 8.888602], [2.173317, 1.740334, 8.259943], [0.723739, 4.172954, 7.517928], [2.173317, 6.543623, 6.78281], [0.72141, 0.304961, 6.192408], [3.625259, 5.135761, 16.973373], [5.08008, 0.867006, 18.209142], [3.625973, 3.210737, 18.878137], [5.066748, 5.706959, 19.373212], [3.621453, -0.627636, 20.120159], [5.080264, 1.773253, 20.921882], [3.614965, 4.24668, 21.513828], [5.073047, 6.660138, 22.149985], [3.625374, 1.215621, 0.413276], [5.076945, 3.635953, 1.054179], [3.626643, 6.093974, 1.664051], [5.07471, 8.496181, 2.430424], [3.627816, 2.166135, 3.17333], [5.077438, 4.647248, 3.713953], [3.625262, 6.984132, 4.360127], [5.073636, 2.66478, 5.587867], [5.073521, 7.503607, 16.413155], [3.626234, 1.250171, 15.783741], [5.081869, 3.626729, 15.039201], [3.623571, 6.071879, 14.32343], [5.075633, -0.206107, 13.6939], [3.623917, 2.199189, 13.020301], [5.075413, 4.626143, 12.294331], [3.622696, 7.0487, 11.624795], [5.073598, 0.7529, 10.95465], [3.623469, 3.180681, 10.284377], [5.074144, 5.599494, 9.553138], [3.623613, 8.004373, 8.888602], [5.075861, 1.742073, 8.258773], [3.622895, 4.172954, 7.517928], [5.075656, 6.543643, 6.782514], [3.625224, 0.304961, 6.192408], [6.527115, 5.138322, 16.967445], [7.97415, 0.867006, 18.209142], [6.527115, 3.198287, 18.869525], [7.987482, 5.706959, 19.373212], [6.527115, -0.63646, 20.136272], [7.973966, 1.773253, 20.921882], [6.527115, 4.242692, 21.5172], [7.981183, 6.660138, 22.149985], [6.527115, 1.204521, 0.412895], [7.977285, 3.635953, 1.054179], [6.527115, 6.096523, 1.653698], [7.97952, 8.496181, 2.430424], [6.527115, 2.160759, 3.177673], [7.976792, 4.647248, 3.713953], [6.527115, 6.985362, 4.358608], [7.980594, 2.66478, 5.587867], [7.980709, 7.503607, 16.413155], [6.527115, 1.252994, 15.784343], [7.972361, 3.626729, 15.039201], [6.527115, 6.072625, 14.32106], [7.978597, -0.206107, 13.6939], [6.527115, 2.194693, 13.006748], [7.978817, 4.626143, 12.294331], [6.527115, 7.047788, 11.61563], [7.980632, 0.7529, 10.95465], [6.527115, 3.182831, 10.281089], [7.980086, 5.599494, 9.553138], [6.527115, 8.005663, 8.883129], [7.978369, 1.742073, 8.258773], [6.527115, 4.173384, 7.51665], [7.978574, 6.543643, 6.782514], [6.527115, 0.307609, 6.187463]]}, "relaxed_by_dft_angstrom": {"symbols": ["Ag", "Ag", "Ag", "Nb", "Ag", "Ag", "Ag", "Ag", "Ag", "Ag", "Ag", "Ag", "Ag", "Ag", "Ag", "Ag", "Ag", "Ag", "Ag", "Ag", "Ag", "Ag", "Ag", "Ag", "Ag", "Ag", "Ag", "Ag", "Ag", "Ag", "Ag", "Ag", "Ag", "Ag", "Ag", "Ag", "Ag", "Ag", "Ag", "Ag", "Ag", "Ag", "Ag", "Ag", "Ag", "Ag", "Ag", "Ag", "Ag", "Ag", "Ag", "Ag", "Ag", "Ag", "Ag", "Ag", "Ag", "Ag", "Ag", "Ag", "Ag", "Ag", "Ag", "Ag", "Ag", "Ag", "Ag", "Ag", "Ag", "Ag", "Ag", "Ag", "Ag", "Ag", "Ag", "Ag", "Ag", "Ag", "Ag", "Ag", "Ag", "Ag", "Ag", "Ag", "Ag", "Ag", "Ag", "Ag", "Ag", "Ag", "Ag", "Ag", "Ag", "Ag", "Ag", "Ag"], "cell": [[8.707596, 0.0, 0.0], [0.0, 8.707596, 0.0], [0.0, -0.87076, 22.539511]], "positions": [[0.714424, 5.121799, 16.954444], [2.173317, 0.848454, 18.225937], [0.725015, 3.203458, 18.868056], [2.173317, 5.763785, 19.364574], [0.711546, -0.602987, 20.164873], [2.173317, 1.784051, 20.930152], [0.733123, 4.251804, 21.511425], [2.173317, 6.671862, 22.189778], [0.721095, 1.221513, 0.42607], [2.173317, 3.64039, 1.074906], [0.718908, 6.090212, 1.668911], [2.173317, 8.505414, 2.454995], [0.718206, 2.155901, 3.184361], [2.173317, 4.643461, 3.736088], [0.721372, 6.981688, 4.357146], [2.173317, 2.655053, 5.586599], [2.173317, 7.482096, 16.444487], [0.722997, 1.258346, 15.794367], [2.173317, 3.617527, 15.041953], [0.719686, 6.072249, 14.315449], [2.173317, -0.200487, 13.712556], [0.719705, 2.200388, 13.011171], [2.173317, 4.622547, 12.295173], [0.723826, 7.052216, 11.621315], [2.173317, 0.757175, 10.956588], [0.721037, 3.181948, 10.270973], [2.173317, 5.59873, 9.555499], [0.72448, 8.002482, 8.879527], [2.173317, 1.736443, 8.252508], [0.724162, 4.177768, 7.503194], [2.173317, 6.537751, 6.771104], [0.721174, 0.302341, 6.177958], [3.63221, 5.121799, 16.954444], [5.077652, 0.864357, 18.216348], [3.621619, 3.203458, 18.868056], [5.07655, 5.718358, 19.36724], [3.635088, -0.602987, 20.164873], [5.083437, 1.78778, 20.926033], [3.613511, 4.251804, 21.511425], [5.073843, 6.656754, 22.161264], [3.625539, 1.221513, 0.42607], [5.07602, 3.634852, 1.062264], [3.627726, 6.090212, 1.668911], [5.076902, 8.499144, 2.441144], [3.628428, 2.155901, 3.184361], [5.076683, 4.642435, 3.72796], [3.625262, 6.981688, 4.357146], [5.075557, 2.662578, 5.591505], [5.072768, 7.50417, 16.423409], [3.623637, 1.258346, 15.794367], [5.084338, 3.61639, 15.043], [3.626948, 6.072249, 14.315449], [5.075208, -0.203428, 13.698525], [3.626929, 2.200388, 13.011171], [5.076922, 4.623459, 12.295838], [3.622809, 7.052216, 11.621315], [5.073724, 0.750254, 10.948234], [3.625597, 3.181948, 10.270973], [5.073129, 5.598324, 9.553261], [3.622154, 8.002482, 8.879527], [5.076465, 1.736025, 8.252846], [3.622472, 4.177768, 7.503194], [5.074977, 6.539547, 6.777008], [3.62546, 0.302341, 6.177958], [6.527115, 5.139478, 16.967138], [7.976578, 0.864357, 18.216348], [6.527115, 3.202503, 18.865931], [7.97768, 5.718358, 19.36724], [6.527115, -0.638079, 20.134931], [7.970793, 1.78778, 20.926033], [6.527115, 4.249341, 21.512595], [7.980387, 6.656754, 22.161264], [6.527115, 1.203153, 0.411522], [7.97821, 3.634852, 1.062264], [6.527115, 6.08801, 1.659468], [7.977328, 8.499144, 2.441144], [6.527115, 2.152128, 3.182659], [7.977547, 4.642435, 3.72796], [6.527115, 6.979102, 4.356947], [7.978673, 2.662578, 5.591505], [7.981462, 7.50417, 16.423409], [6.527115, 1.253871, 15.79207], [7.969892, 3.61639, 15.043], [6.527115, 6.074962, 14.324463], [7.979022, -0.203428, 13.698525], [6.527115, 2.192044, 13.000367], [7.977308, 4.623459, 12.295838], [6.527115, 7.04758, 11.617982], [7.980506, 0.750254, 10.948234], [6.527115, 3.181388, 10.271215], [7.981101, 5.598324, 9.553261], [6.527115, 8.001487, 8.874752], [7.977765, 1.736025, 8.252846], [6.527115, 4.178469, 7.508864], [7.979253, 6.539547, 6.777008], [6.527115, 0.304234, 6.172758]]}}, {"cell": "clean Σ5(100) twist boundary", "dft_version": "0.2.0", "k_mesh": [4, 4, 2], "energy_eV": -760389.0121489483, "stress_GPa": [[1.06, -0.0286, 0.0035], [-0.0286, 1.1029, 0.0017], [0.0035, 0.0017, 0.3469]], "total_site_moment_bohr_magnetons": 0.0, "start_made_by": "relaxation in the learned potential PET-OMat", "start_angstrom": {"symbols": ["Ag", "Ag", "Ag", "Ag", "Ag", "Ag", "Ag", "Ag", "Ag", "Ag", "Ag", "Ag", "Ag", "Ag", "Ag", "Ag", "Ag", "Ag", "Ag", "Ag", "Ag", "Ag", "Ag", "Ag", "Ag", "Ag", "Ag", "Ag", "Ag", "Ag", "Ag", "Ag", "Ag", "Ag", "Ag", "Ag", "Ag", "Ag", "Ag", "Ag", "Ag", "Ag", "Ag", "Ag", "Ag", "Ag", "Ag", "Ag", "Ag", "Ag", "Ag", "Ag", "Ag", "Ag", "Ag", "Ag", "Ag", "Ag", "Ag", "Ag", "Ag", "Ag", "Ag", "Ag", "Ag", "Ag", "Ag", "Ag", "Ag", "Ag", "Ag", "Ag", "Ag", "Ag", "Ag", "Ag", "Ag", "Ag", "Ag", "Ag", "Ag", "Ag", "Ag", "Ag", "Ag", "Ag", "Ag", "Ag", "Ag", "Ag", "Ag", "Ag", "Ag", "Ag", "Ag", "Ag", "Ag", "Ag", "Ag", "Ag"], "cell": [[8.707596, -2.902532, 0.0], [2.902532, 8.707596, 0.0], [2.322026, 1.161013, 21.199068]], "positions": [[11.021211, 4.079211, 16.88076], [5.206446, 4.1582, 17.155065], [5.296016, 6.994522, 17.153913], [2.237293, 1.16633, 17.154943], [11.03289, 1.100667, 17.155405], [12.455213, 5.500447, 19.139728], [6.668747, 5.534104, 19.210138], [9.589259, 2.657854, 19.149111], [3.795747, 2.606174, 19.139265], [3.732892, 5.552141, 19.139755], [-0.008127, 0.016319, 0.010571], [8.709951, 0.014754, 0.010355], [8.705249, 2.922838, 0.026208], [5.210651, 4.075877, 21.194002], [2.883923, 5.822948, 0.010787], [1.460686, 1.498269, 2.080482], [10.183007, 1.446574, 2.080454], [10.120153, 4.392542, 2.080945], [4.32664, 4.340861, 2.071099], [7.247153, 1.464612, 2.010072], [2.894688, 2.919504, 4.33945], [2.883009, 5.898048, 4.064805], [11.678606, 5.832385, 4.065267], [8.619883, 0.004194, 4.066297], [8.709453, 2.840515, 4.065145], [4.288993, 7.327638, 14.664679], [9.570921, -0.274099, 14.938984], [9.044216, 3.734495, 14.664339], [11.366513, 2.102775, 14.664801], [4.868726, 3.152712, 14.665831], [9.279566, 1.719918, 12.680479], [2.859581, 2.92118, 12.670633], [11.018485, 4.080808, 12.609606], [4.670999, 5.236505, 12.680016], [12.765568, 6.440314, 12.679989], [11.311748, 2.048092, 10.610105], [4.931215, 3.218429, 10.609889], [4.352328, 7.274881, 10.625742], [9.563571, -0.276166, 10.594468], [8.984685, 3.780286, 10.610321], [4.636334, 5.278797, 8.539731], [1.150331, 0.558401, 8.540221], [9.2449, 1.762211, 8.540194], [2.897414, 2.917907, 8.610604], [11.056318, 4.077535, 8.549577], [9.626907, -0.328923, 6.555531], [9.047174, 3.846004, 6.554378], [2.549387, 4.89594, 6.555409], [4.871683, 3.26422, 6.555871], [4.344979, 7.272814, 6.281226], [5.216147, 1.176679, 16.88076], [11.01151, 7.060732, 17.155065], [8.198548, 1.189458, 17.153913], [8.042357, 4.068862, 17.154943], [8.130358, 6.905731, 17.155405], [6.650149, 2.597915, 19.139728], [9.571279, -0.27096, 19.210138], [6.686728, 8.462918, 19.149111], [9.600811, 5.508705, 19.139265], [6.635424, -0.252923, 19.139755], [5.796937, 2.918851, 0.010571], [5.807419, 5.819818, 0.010355], [2.900185, 0.020306, 0.026208], [11.015715, 6.978409, 21.194002], [5.786455, 0.017884, 0.010787], [7.26575, 4.400801, 2.080482], [7.280476, 7.251638, 2.080454], [4.315089, 1.49001, 2.080945], [7.229172, -1.464203, 2.071099], [4.344621, 7.269675, 2.010072], [8.699752, 5.822036, 4.33945], [5.785541, 0.092984, 4.064805], [5.873543, 2.929853, 4.065267], [5.717351, 5.809258, 4.066297], [2.904389, -0.062016, 4.065145], [7.191525, 1.522574, 14.664679], [6.668389, 5.530965, 14.938984], [3.239152, 0.831964, 14.664339], [8.463981, 7.907839, 14.664801], [10.673789, 6.055243, 14.665831], [6.377034, 7.524982, 12.680479], [8.664645, 5.823712, 12.670633], [5.213421, 1.178276, 12.609606], [7.573531, -0.568559, 12.680016], [6.960504, 3.537782, 12.679989], [5.506684, -0.85444, 10.610105], [10.736278, 6.120961, 10.609889], [7.25486, 1.469817, 10.625742], [6.661039, 5.528898, 10.594468], [3.179621, 0.877754, 10.610321], [7.538866, -0.526266, 8.539731], [6.955395, 3.460933, 8.540221], [6.342368, 7.567275, 8.540194], [8.702478, 5.820439, 8.610604], [5.251254, 1.175003, 8.549577], [6.724375, 5.476141, 6.555531], [3.24211, 0.943472, 6.554378], [5.451919, -0.909124, 6.555409], [10.676747, 6.166752, 6.555871], [7.247511, 1.46775, 6.281226]]}, "relaxed_by_dft_angstrom": {"symbols": ["Ag", "Ag", "Ag", "Ag", "Ag", "Ag", "Ag", "Ag", "Ag", "Ag", "Ag", "Ag", "Ag", "Ag", "Ag", "Ag", "Ag", "Ag", "Ag", "Ag", "Ag", "Ag", "Ag", "Ag", "Ag", "Ag", "Ag", "Ag", "Ag", "Ag", "Ag", "Ag", "Ag", "Ag", "Ag", "Ag", "Ag", "Ag", "Ag", "Ag", "Ag", "Ag", "Ag", "Ag", "Ag", "Ag", "Ag", "Ag", "Ag", "Ag", "Ag", "Ag", "Ag", "Ag", "Ag", "Ag", "Ag", "Ag", "Ag", "Ag", "Ag", "Ag", "Ag", "Ag", "Ag", "Ag", "Ag", "Ag", "Ag", "Ag", "Ag", "Ag", "Ag", "Ag", "Ag", "Ag", "Ag", "Ag", "Ag", "Ag", "Ag", "Ag", "Ag", "Ag", "Ag", "Ag", "Ag", "Ag", "Ag", "Ag", "Ag", "Ag", "Ag", "Ag", "Ag", "Ag", "Ag", "Ag", "Ag", "Ag"], "cell": [[8.707596, -2.902532, 0.0], [2.902532, 8.707596, 0.0], [2.322026, 1.161013, 21.199068]], "positions": [[11.021211, 4.079211, 16.88076], [5.206446, 4.1582, 17.155065], [5.296016, 6.994522, 17.153913], [2.237293, 1.16633, 17.154943], [11.03289, 1.100667, 17.155405], [12.455213, 5.500447, 19.139728], [6.668747, 5.534104, 19.210138], [9.58926, 2.657854, 19.149111], [3.795747, 2.606173, 19.139265], [3.732892, 5.552141, 19.139755], [-0.008127, 0.016319, 0.010571], [8.709951, 0.014754, 0.010355], [8.705249, 2.922838, 0.026208], [5.210651, 4.075877, 21.194002], [2.883923, 5.822948, 0.010787], [1.460686, 1.498269, 2.080482], [10.183007, 1.446574, 2.080455], [10.120153, 4.392542, 2.080945], [4.32664, 4.340861, 2.071099], [7.247153, 1.464611, 2.010072], [2.894688, 2.919504, 4.33945], [2.883009, 5.898048, 4.064805], [11.678607, 5.832385, 4.065267], [8.619883, 0.004194, 4.066297], [8.709453, 2.840515, 4.065145], [4.288993, 7.327638, 14.664679], [9.570921, -0.274099, 14.938984], [9.044217, 3.734495, 14.664339], [11.366513, 2.102775, 14.664801], [4.868726, 3.152711, 14.665831], [9.279566, 1.719918, 12.680479], [2.859581, 2.92118, 12.670633], [11.018485, 4.080808, 12.609606], [4.670999, 5.236505, 12.680016], [12.765568, 6.440314, 12.679989], [11.311748, 2.048092, 10.610105], [4.931215, 3.218429, 10.609889], [4.352328, 7.274881, 10.625742], [9.563571, -0.276166, 10.594468], [8.984685, 3.780286, 10.610321], [4.636334, 5.278797, 8.539731], [1.150331, 0.558401, 8.540221], [9.2449, 1.762211, 8.540194], [2.897414, 2.917907, 8.610604], [11.056318, 4.077535, 8.549577], [9.626907, -0.328923, 6.555531], [9.047174, 3.846004, 6.554379], [2.549387, 4.89594, 6.555409], [4.871683, 3.26422, 6.555871], [4.344979, 7.272814, 6.281226], [5.216147, 1.176679, 16.88076], [11.01151, 7.060732, 17.155065], [8.198548, 1.189458, 17.153913], [8.042357, 4.068862, 17.154943], [8.130358, 6.905731, 17.155405], [6.650149, 2.597915, 19.139728], [9.571279, -0.27096, 19.210138], [6.686728, 8.462918, 19.149111], [9.600811, 5.508705, 19.139265], [6.635424, -0.252923, 19.139755], [5.796937, 2.918851, 0.010571], [5.807419, 5.819818, 0.010355], [2.900185, 0.020306, 0.026208], [11.015715, 6.978409, 21.194002], [5.786455, 0.017884, 0.010787], [7.26575, 4.400801, 2.080482], [7.280475, 7.251638, 2.080455], [4.315089, 1.49001, 2.080945], [7.229172, -1.464203, 2.071099], [4.344621, 7.269675, 2.010072], [8.699752, 5.822036, 4.33945], [5.785541, 0.092984, 4.064805], [5.873543, 2.929853, 4.065267], [5.717351, 5.809258, 4.066297], [2.904389, -0.062017, 4.065145], [7.191525, 1.522574, 14.664679], [6.668389, 5.530965, 14.938984], [3.239153, 0.831963, 14.664339], [8.463981, 7.907839, 14.664801], [10.67379, 6.055243, 14.665831], [6.377034, 7.524982, 12.680479], [8.664645, 5.823712, 12.670633], [5.213421, 1.178276, 12.609606], [7.573531, -0.568559, 12.680016], [6.960504, 3.537782, 12.679989], [5.506684, -0.85444, 10.610105], [10.736279, 6.120961, 10.609889], [7.25486, 1.469817, 10.625742], [6.661039, 5.528898, 10.594468], [3.179621, 0.877754, 10.610321], [7.538866, -0.526267, 8.539731], [6.955395, 3.460933, 8.540221], [6.342368, 7.567275, 8.540194], [8.702478, 5.820439, 8.610604], [5.251254, 1.175003, 8.549577], [6.724375, 5.476141, 6.555531], [3.24211, 0.943472, 6.554379], [5.451919, -0.909124, 6.555409], [10.676747, 6.166752, 6.555871], [7.247511, 1.46775, 6.281226]]}}, {"cell": "Σ5(100) twist boundary with one Nb", "site": "in place of one Ag, 0.0 Å from site 3, with like sites only 2.85 Å apart, 12 neighbours at 2.86–3.01 Å and the next at 4.03, +1.3 µB", "energy_from_the_grain_eV": -0.136, "dft_version": "0.2.0", "k_mesh": [4, 4, 2], "energy_eV": -757346.9088511331, "stress_GPa": [[1.0423, -0.0259, 0.0244], [-0.0259, 1.0203, -0.0276], [0.0244, -0.0276, 0.2489]], "total_site_moment_bohr_magnetons": 1.44, "start_made_by": "relaxation in the learned potential PET-OMat", "start_angstrom": {"symbols": ["Ag", "Ag", "Ag", "Ag", "Ag", "Ag", "Ag", "Ag", "Ag", "Ag", "Ag", "Ag", "Ag", "Ag", "Ag", "Ag", "Ag", "Ag", "Ag", "Ag", "Ag", "Ag", "Ag", "Ag", "Ag", "Ag", "Ag", "Ag", "Ag", "Ag", "Ag", "Ag", "Ag", "Ag", "Ag", "Ag", "Ag", "Ag", "Ag", "Ag", "Ag", "Ag", "Ag", "Ag", "Ag", "Ag", "Ag", "Ag", "Ag", "Ag", "Ag", "Ag", "Ag", "Ag", "Ag", "Ag", "Ag", "Ag", "Ag", "Ag", "Ag", "Ag", "Ag", "Ag", "Ag", "Ag", "Ag", "Ag", "Ag", "Ag", "Ag", "Ag", "Ag", "Ag", "Ag", "Ag", "Ag", "Ag", "Ag", "Ag", "Ag", "Nb", "Ag", "Ag", "Ag", "Ag", "Ag", "Ag", "Ag", "Ag", "Ag", "Ag", "Ag", "Ag", "Ag", "Ag", "Ag", "Ag", "Ag", "Ag"], "cell": [[8.707596, -2.902532, 0.0], [2.902532, 8.707596, 0.0], [2.322026, 1.161013, 21.199068]], "positions": [[11.02436, 4.08954, 16.889572], [5.198418, 4.186213, 17.153386], [5.29284, 7.020023, 17.156795], [2.230689, 1.189434, 17.154684], [11.025323, 1.1252, 17.161223], [12.450684, 5.524111, 19.143706], [6.664872, 5.558013, 19.210991], [9.585399, 2.684683, 19.151102], [3.790997, 2.629427, 19.143547], [3.730518, 5.574504, 19.144956], [-0.010605, 0.035904, 0.014303], [8.706691, 0.038237, 0.014575], [8.703179, 2.945469, 0.032467], [5.208789, 4.098377, 21.197926], [2.881918, 5.844259, 0.013277], [1.457364, 1.519443, 2.082989], [10.183161, 1.466805, 2.08654], [10.1209, 4.412501, 2.087979], [4.324426, 4.361195, 2.077653], [7.243323, 1.483984, 2.015034], [2.894839, 2.928929, 4.345827], [2.881894, 5.916041, 4.075702], [11.677402, 5.855222, 4.073001], [8.619319, 0.026746, 4.071833], [8.706578, 2.859857, 4.066121], [4.301339, 7.300266, 14.660068], [9.575849, -0.270295, 14.941798], [9.038304, 3.722471, 14.666793], [11.370759, 2.090103, 14.663535], [4.870383, 3.138495, 14.673951], [9.287472, 1.703693, 12.68456], [2.864264, 2.904226, 12.67918], [11.01835, 4.071554, 12.618032], [4.675033, 5.215224, 12.681599], [12.771854, 6.429977, 12.69075], [11.314926, 2.031857, 10.618013], [4.932533, 3.200818, 10.615075], [4.355593, 7.260987, 10.630321], [9.566276, -0.292355, 10.601966], [8.9828, 3.761285, 10.617663], [4.63247, 5.266022, 8.542486], [1.157431, 0.542438, 8.544501], [9.245492, 1.738441, 8.540986], [2.897306, 2.905187, 8.617646], [11.059077, 4.05793, 8.553915], [9.628321, -0.356846, 6.554536], [9.045472, 3.833445, 6.566094], [2.541428, 4.88164, 6.555391], [4.869997, 3.257128, 6.564034], [4.346945, 7.267162, 6.284028], [5.215688, 1.1997, 16.886296], [11.006567, 7.087842, 17.166029], [8.199459, 1.220458, 17.153731], [8.042217, 4.100142, 17.157414], [8.124693, 6.935704, 17.165784], [6.648572, 2.626738, 19.140071], [9.569822, -0.247194, 19.215541], [6.683532, 8.487689, 19.150325], [9.597907, 5.533957, 19.145981], [6.632945, -0.22446, 19.143729], [5.793559, 2.942512, 0.01722], [5.804976, 5.842623, 0.014747], [2.898219, 0.044487, 0.028862], [11.013739, 7.002546, 21.201494], [5.784332, 0.041992, 0.012216], [7.263861, 4.421903, 2.085183], [7.279258, 7.274563, 2.085124], [4.312761, 1.510335, 2.087363], [7.227696, -1.442375, 2.07773], [4.341641, 7.289215, 2.013175], [8.700249, 5.833929, 4.345328], [5.779108, 0.110843, 4.076781], [5.873489, 2.949219, 4.072335], [5.719225, 5.829019, 4.070204], [2.89666, -0.043926, 4.066847], [7.189169, 1.503902, 14.662346], [6.716739, 5.533965, 14.911983], [3.243132, 0.808173, 14.674207], [8.479302, 7.882597, 14.66297], [10.692542, 6.035888, 14.685736], [6.386413, 7.510409, 12.682961], [8.679542, 5.798215, 12.675845], [5.208242, 1.161922, 12.615645], [7.57481, -0.595589, 12.68714], [6.96067, 3.518733, 12.685564], [5.513805, -0.872611, 10.621475], [10.732999, 6.099127, 10.620715], [7.257697, 1.451373, 10.631197], [6.66608, 5.516326, 10.604553], [3.180782, 0.864363, 10.615478], [7.543723, -0.541234, 8.542745], [6.955494, 3.447106, 8.54494], [6.344749, 7.553769, 8.542238], [8.701948, 5.806384, 8.616521], [5.255976, 1.164947, 8.554064], [6.724448, 5.462155, 6.559529], [3.253993, 0.932674, 6.56086], [5.457256, -0.921857, 6.562978], [10.675949, 6.145788, 6.569952], [7.249492, 1.46304, 6.284248]]}, "relaxed_by_dft_angstrom": {"symbols": ["Ag", "Ag", "Ag", "Ag", "Ag", "Ag", "Ag", "Ag", "Ag", "Ag", "Ag", "Ag", "Ag", "Ag", "Ag", "Ag", "Ag", "Ag", "Ag", "Ag", "Ag", "Ag", "Ag", "Ag", "Ag", "Ag", "Ag", "Ag", "Ag", "Ag", "Ag", "Ag", "Ag", "Ag", "Ag", "Ag", "Ag", "Ag", "Ag", "Ag", "Ag", "Ag", "Ag", "Ag", "Ag", "Ag", "Ag", "Ag", "Ag", "Ag", "Ag", "Ag", "Ag", "Ag", "Ag", "Ag", "Ag", "Ag", "Ag", "Ag", "Ag", "Ag", "Ag", "Ag", "Ag", "Ag", "Ag", "Ag", "Ag", "Ag", "Ag", "Ag", "Ag", "Ag", "Ag", "Ag", "Ag", "Ag", "Ag", "Ag", "Ag", "Nb", "Ag", "Ag", "Ag", "Ag", "Ag", "Ag", "Ag", "Ag", "Ag", "Ag", "Ag", "Ag", "Ag", "Ag", "Ag", "Ag", "Ag", "Ag"], "cell": [[8.707596, -2.902532, 0.0], [2.902532, 8.707596, 0.0], [2.322026, 1.161013, 21.199068]], "positions": [[11.025498, 4.090261, 16.886575], [5.194877, 4.187945, 17.152308], [5.283959, 7.023567, 17.164686], [2.229158, 1.188742, 17.159436], [11.0217, 1.129789, 17.164292], [12.446751, 5.528645, 19.149381], [6.661471, 5.556668, 19.218138], [9.585723, 2.684928, 19.160827], [3.786367, 2.628887, 19.144123], [3.729603, 5.573607, 19.149628], [-0.011714, 0.035366, 0.016264], [8.705457, 0.036305, 0.015942], [8.706707, 2.945606, 0.035656], [5.204324, 4.097678, 21.199876], [2.879988, 5.845622, 0.014317], [1.455233, 1.516251, 2.078879], [10.181331, 1.467288, 2.087916], [10.123826, 4.411175, 2.095296], [4.325345, 4.362119, 2.072526], [7.2429, 1.484546, 2.009997], [2.89466, 2.927494, 4.347205], [2.887518, 5.910755, 4.073487], [11.676242, 5.854394, 4.07228], [8.622923, 0.027049, 4.069712], [8.706885, 2.859294, 4.068959], [4.306058, 7.30254, 14.666429], [9.577938, -0.266401, 14.952453], [9.039319, 3.718286, 14.678779], [11.379273, 2.087157, 14.668456], [4.876029, 3.137658, 14.678553], [9.291343, 1.709266, 12.686631], [2.867319, 2.90499, 12.676687], [11.028461, 4.066166, 12.617407], [4.687505, 5.215916, 12.682582], [12.766192, 6.432832, 12.689539], [11.317749, 2.033035, 10.615465], [4.934831, 3.200538, 10.610208], [4.355629, 7.262635, 10.624878], [9.564638, -0.291745, 10.598071], [8.986268, 3.756109, 10.610583], [4.630477, 5.26454, 8.533665], [1.160217, 0.544759, 8.53549], [9.247208, 1.736292, 8.531903], [2.897985, 2.905582, 8.61132], [11.060447, 4.059649, 8.551308], [9.628039, -0.358495, 6.544086], [9.050182, 3.832553, 6.55833], [2.540495, 4.883598, 6.546385], [4.873689, 3.258699, 6.555414], [4.347646, 7.267055, 6.27604], [5.215503, 1.200607, 16.891778], [10.999549, 7.086898, 17.163971], [8.198576, 1.224474, 17.160962], [8.046778, 4.104036, 17.165416], [8.1182, 6.939877, 17.175328], [6.645887, 2.630659, 19.142451], [9.565881, -0.250282, 19.223038], [6.68334, 8.486494, 19.159824], [9.598336, 5.535499, 19.153095], [6.636769, -0.225324, 19.149455], [5.793375, 2.942972, 0.019058], [5.807258, 5.840128, 0.016526], [2.899604, 0.045464, 0.025781], [11.014016, 7.001168, 21.214683], [5.781908, 0.043311, 0.013641], [7.266186, 4.418065, 2.09032], [7.276365, 7.27432, 2.086581], [4.312594, 1.509577, 2.086857], [7.227192, -1.441634, 2.078712], [4.343983, 7.288508, 2.007022], [8.702113, 5.830733, 4.352772], [5.779783, 0.105759, 4.074065], [5.868023, 2.94556, 4.069695], [5.72276, 5.826848, 4.069383], [2.893822, -0.040559, 4.063741], [7.194125, 1.500279, 14.670741], [6.698719, 5.53136, 14.934662], [3.239129, 0.816334, 14.680563], [8.476249, 7.885763, 14.675651], [10.702135, 6.042382, 14.685961], [6.377911, 7.519011, 12.684054], [8.675269, 5.797792, 12.67457], [5.208064, 1.154481, 12.613242], [7.57752, -0.582711, 12.68712], [6.958731, 3.504017, 12.683913], [5.510391, -0.869375, 10.613002], [10.736383, 6.103445, 10.614267], [7.258267, 1.449888, 10.62478], [6.661529, 5.513355, 10.598654], [3.179377, 0.862545, 10.610045], [7.541835, -0.54117, 8.53562], [6.957992, 3.445361, 8.538427], [6.343335, 7.550557, 8.535607], [8.701141, 5.805207, 8.615607], [5.252883, 1.166884, 8.548237], [6.723641, 5.460339, 6.55345], [3.25932, 0.930179, 6.550463], [5.45796, -0.921258, 6.55568], [10.678775, 6.144408, 6.563873], [7.247929, 1.46257, 6.276801]]}}, {"cell": "Σ5(100) twist boundary with one Nb", "site": "in place of one Ag, 0.0 Å from site 2, 12 neighbours at 3.00–3.03 Å and the next at 4.02, +1.8 µB", "energy_from_the_grain_eV": -0.09, "dft_version": "0.2.0", "k_mesh": [4, 4, 2], "energy_eV": -757346.8621600162, "stress_GPa": [[1.0276, -0.0162, 0.0014], [-0.0162, 1.0564, 0.0181], [0.0014, 0.0181, 0.2227]], "total_site_moment_bohr_magnetons": 1.96, "start_made_by": "relaxation in the learned potential PET-OMat", "start_angstrom": {"symbols": ["Ag", "Ag", "Ag", "Ag", "Ag", "Ag", "Ag", "Ag", "Ag", "Ag", "Ag", "Ag", "Ag", "Ag", "Ag", "Ag", "Ag", "Ag", "Ag", "Ag", "Ag", "Ag", "Ag", "Ag", "Ag", "Ag", "Ag", "Ag", "Ag", "Ag", "Ag", "Ag", "Ag", "Ag", "Ag", "Ag", "Ag", "Ag", "Ag", "Ag", "Ag", "Ag", "Ag", "Ag", "Ag", "Ag", "Ag", "Ag", "Ag", "Ag", "Nb", "Ag", "Ag", "Ag", "Ag", "Ag", "Ag", "Ag", "Ag", "Ag", "Ag", "Ag", "Ag", "Ag", "Ag", "Ag", "Ag", "Ag", "Ag", "Ag", "Ag", "Ag", "Ag", "Ag", "Ag", "Ag", "Ag", "Ag", "Ag", "Ag", "Ag", "Ag", "Ag", "Ag", "Ag", "Ag", "Ag", "Ag", "Ag", "Ag", "Ag", "Ag", "Ag", "Ag", "Ag", "Ag", "Ag", "Ag", "Ag", "Ag"], "cell": [[8.707596, -2.902532, 0.0], [2.902532, 8.707596, 0.0], [2.322026, 1.161013, 21.199068]], "positions": [[11.022498, 4.08557, 16.887335], [5.214509, 4.162766, 17.15609], [5.301109, 7.019487, 17.151827], [2.246117, 1.185452, 17.161353], [11.046834, 1.11039, 17.158624], [12.45251, 5.514357, 19.140462], [6.669937, 5.544334, 19.213269], [9.598177, 2.664024, 19.150888], [3.801311, 2.614881, 19.139237], [3.739808, 5.570233, 19.138911], [-0.009042, 0.024744, 0.014315], [8.711334, 0.026369, 0.013273], [8.708553, 2.93284, 0.03019], [5.211809, 4.089255, 21.198478], [2.885548, 5.832731, 0.013383], [1.461687, 1.507199, 2.077669], [10.18308, 1.454517, 2.085943], [10.124879, 4.398936, 2.086678], [4.328052, 4.350577, 2.075305], [7.246283, 1.477817, 2.015074], [2.896144, 2.922978, 4.342524], [2.884708, 5.90477, 4.072435], [11.68149, 5.84257, 4.069475], [8.620514, 0.012315, 4.068419], [8.70825, 2.849188, 4.067771], [4.283568, 7.32201, 14.664491], [9.570148, -0.274235, 14.943928], [9.046658, 3.728855, 14.668963], [11.36552, 2.102323, 14.665298], [4.867823, 3.148999, 14.681865], [9.283278, 1.71651, 12.68103], [2.858371, 2.919777, 12.678836], [11.016218, 4.078754, 12.611764], [4.672084, 5.237536, 12.681093], [12.759999, 6.438939, 12.683495], [11.316999, 2.046152, 10.612526], [4.931352, 3.213352, 10.622296], [4.351391, 7.277879, 10.628685], [9.56226, -0.279212, 10.600581], [8.984891, 3.773045, 10.61215], [4.63942, 5.275681, 8.544447], [1.150085, 0.557785, 8.545991], [9.244661, 1.755987, 8.544794], [2.897336, 2.913693, 8.617922], [11.056712, 4.074177, 8.554749], [9.626157, -0.333217, 6.557314], [9.047877, 3.842209, 6.559835], [2.551217, 4.892485, 6.56095], [4.870572, 3.256617, 6.565889], [4.345286, 7.273142, 6.285559], [5.218999, 1.185069, 16.907842], [11.003468, 7.06963, 17.155112], [8.195769, 1.194477, 17.156345], [8.04506, 4.06771, 17.158825], [8.128383, 6.919927, 17.161751], [6.649264, 2.605434, 19.136569], [9.57266, -0.260925, 19.214113], [6.693236, 8.476109, 19.145481], [9.601852, 5.511528, 19.141078], [6.637, -0.240683, 19.137132], [5.799944, 2.930322, 0.012614], [5.810754, 5.826908, 0.013979], [2.902145, 0.03038, 0.028518], [11.019167, 6.986947, 21.198228], [5.791836, 0.030081, 0.015089], [7.269562, 4.412689, 2.085439], [7.281878, 7.263681, 2.077668], [4.317296, 1.500171, 2.079553], [7.230322, -1.454497, 2.075256], [4.345408, 7.279023, 2.009277], [8.701078, 5.831061, 4.340298], [5.784691, 0.10297, 4.070719], [5.872802, 2.942836, 4.071393], [5.718869, 5.822904, 4.066944], [2.905031, -0.051428, 4.065589], [7.188266, 1.517972, 14.67904], [6.669885, 5.531061, 14.943996], [3.23888, 0.827316, 14.683091], [8.461052, 7.907957, 14.681363], [10.671409, 6.050203, 14.670344], [6.374246, 7.523323, 12.688653], [8.662474, 5.816851, 12.674361], [5.211533, 1.17548, 12.625349], [7.572122, -0.572816, 12.688388], [6.96209, 3.535252, 12.688444], [5.505438, -0.855848, 10.62336], [10.729734, 6.118053, 10.612507], [7.25296, 1.466438, 10.638122], [6.661122, 5.52614, 10.600773], [3.180177, 0.87552, 10.623308], [7.537463, -0.528812, 8.545463], [6.95509, 3.457147, 8.546955], [6.343133, 7.564262, 8.546144], [8.698546, 5.818147, 8.614697], [5.250965, 1.170372, 8.55983], [6.724187, 5.469645, 6.554977], [3.240619, 0.939451, 6.561739], [5.451467, -0.911211, 6.560234], [10.67484, 6.162147, 6.562299], [7.247912, 1.468085, 6.285868]]}, "relaxed_by_dft_angstrom": {"symbols": ["Ag", "Ag", "Ag", "Ag", "Ag", "Ag", "Ag", "Ag", "Ag", "Ag", "Ag", "Ag", "Ag", "Ag", "Ag", "Ag", "Ag", "Ag", "Ag", "Ag", "Ag", "Ag", "Ag", "Ag", "Ag", "Ag", "Ag", "Ag", "Ag", "Ag", "Ag", "Ag", "Ag", "Ag", "Ag", "Ag", "Ag", "Ag", "Ag", "Ag", "Ag", "Ag", "Ag", "Ag", "Ag", "Ag", "Ag", "Ag", "Ag", "Ag", "Nb", "Ag", "Ag", "Ag", "Ag", "Ag", "Ag", "Ag", "Ag", "Ag", "Ag", "Ag", "Ag", "Ag", "Ag", "Ag", "Ag", "Ag", "Ag", "Ag", "Ag", "Ag", "Ag", "Ag", "Ag", "Ag", "Ag", "Ag", "Ag", "Ag", "Ag", "Ag", "Ag", "Ag", "Ag", "Ag", "Ag", "Ag", "Ag", "Ag", "Ag", "Ag", "Ag", "Ag", "Ag", "Ag", "Ag", "Ag", "Ag", "Ag"], "cell": [[8.707596, -2.902532, 0.0], [2.902532, 8.707596, 0.0], [2.322026, 1.161013, 21.199068]], "positions": [[11.022812, 4.08675, 16.880569], [5.214202, 4.182729, 17.151827], [5.303229, 7.033545, 17.151871], [2.225749, 1.183009, 17.154693], [11.059883, 1.108095, 17.156684], [12.447288, 5.520165, 19.145404], [6.668956, 5.544657, 19.219274], [9.60073, 2.65998, 19.158314], [3.797126, 2.618012, 19.150091], [3.743684, 5.572037, 19.144168], [-0.011095, 0.025911, 0.023885], [8.71234, 0.026271, 0.021741], [8.70893, 2.931629, 0.037592], [5.210207, 4.091346, 21.209678], [2.881743, 5.835391, 0.021967], [1.463375, 1.506, 2.08558], [10.180181, 1.45337, 2.0956], [10.125334, 4.397651, 2.098293], [4.328612, 4.351076, 2.07831], [7.24535, 1.478895, 2.022559], [2.898503, 2.925518, 4.351655], [2.88677, 5.898566, 4.076349], [11.679024, 5.842383, 4.074082], [8.620702, 0.010209, 4.070892], [8.711872, 2.848652, 4.075595], [4.287513, 7.325439, 14.666079], [9.570831, -0.271516, 14.939389], [9.040112, 3.734651, 14.66541], [11.362299, 2.101441, 14.662986], [4.874429, 3.163515, 14.667952], [9.284483, 1.719951, 12.674416], [2.858567, 2.921114, 12.667944], [11.018519, 4.081275, 12.604544], [4.667232, 5.243552, 12.674742], [12.757112, 6.435924, 12.677239], [11.318029, 2.046612, 10.60582], [4.9284, 3.216675, 10.614946], [4.351579, 7.280726, 10.618687], [9.561665, -0.281524, 10.598556], [8.98643, 3.770176, 10.605409], [4.637711, 5.27635, 8.539671], [1.15171, 0.559103, 8.540909], [9.247343, 1.75275, 8.542544], [2.893837, 2.910554, 8.617712], [11.055825, 4.074257, 8.553179], [9.625659, -0.334736, 6.550059], [9.047567, 3.838572, 6.559534], [2.551803, 4.89278, 6.560219], [4.872929, 3.256158, 6.566193], [4.348071, 7.270377, 6.27804], [5.220881, 1.186996, 16.909314], [10.987028, 7.075871, 17.150708], [8.216408, 1.198562, 17.152471], [8.04355, 4.055631, 17.157414], [8.126151, 6.901791, 17.157281], [6.651797, 2.610267, 19.15261], [9.571287, -0.262207, 19.219497], [6.689255, 8.47343, 19.162792], [9.597178, 5.510168, 19.145186], [6.640527, -0.243614, 19.151314], [5.802272, 2.929261, 0.021439], [5.810999, 5.823248, 0.0246], [2.903328, 0.030074, 0.037577], [11.016318, 6.984912, 21.209896], [5.792153, 0.029229, 0.024753], [7.274056, 4.40951, 2.097182], [7.279163, 7.260691, 2.088367], [4.320667, 1.49919, 2.086303], [7.229596, -1.454284, 2.079489], [4.344102, 7.27959, 2.014364], [8.706103, 5.829146, 4.351722], [5.784203, 0.098355, 4.076402], [5.869689, 2.943004, 4.076705], [5.721168, 5.819337, 4.069926], [2.904737, -0.047607, 4.067239], [7.199837, 1.513098, 14.665317], [6.669128, 5.532638, 14.940731], [3.229557, 0.839373, 14.666669], [8.453649, 7.899104, 14.665834], [10.669795, 6.055957, 14.668517], [6.373649, 7.522533, 12.68025], [8.664868, 5.816135, 12.662501], [5.213563, 1.177006, 12.616546], [7.571665, -0.57222, 12.678851], [6.961056, 3.5356, 12.678733], [5.506414, -0.856863, 10.613851], [10.728182, 6.119573, 10.602767], [7.253496, 1.467983, 10.628899], [6.658233, 5.524269, 10.596835], [3.180978, 0.870954, 10.618549], [7.539222, -0.529237, 8.539692], [6.955841, 3.457631, 8.542858], [6.34454, 7.559894, 8.540642], [8.695809, 5.814486, 8.612748], [5.249445, 1.171706, 8.560522], [6.721476, 5.469021, 6.549982], [3.243988, 0.933991, 6.559717], [5.457059, -0.911393, 6.560111], [10.679861, 6.158565, 6.562046], [7.248975, 1.465629, 6.280928]]}}, {"cell": "Σ5(100) twist boundary with one Nb", "site": "in place of one Ag, 0.0 Å from site 4, 12 neighbours at 2.88–2.93 Å and the next at 4.07, +1.3 µB", "energy_from_the_grain_eV": -0.057, "dft_version": "0.2.0", "k_mesh": [4, 4, 2], "energy_eV": -757346.8280969103, "stress_GPa": [[0.9889, -0.0217, -0.0216], [-0.0217, 1.071, 0.0211], [-0.0216, 0.0211, 0.144]], "total_site_moment_bohr_magnetons": 1.45, "start_made_by": "relaxation in the learned potential PET-OMat", "start_angstrom": {"symbols": ["Ag", "Ag", "Ag", "Ag", "Ag", "Ag", "Ag", "Ag", "Ag", "Ag", "Ag", "Ag", "Ag", "Ag", "Ag", "Ag", "Ag", "Ag", "Ag", "Ag", "Ag", "Ag", "Ag", "Ag", "Ag", "Ag", "Ag", "Ag", "Ag", "Ag", "Ag", "Ag", "Ag", "Ag", "Ag", "Ag", "Ag", "Ag", "Ag", "Ag", "Ag", "Ag", "Ag", "Ag", "Ag", "Ag", "Ag", "Ag", "Ag", "Ag", "Ag", "Ag", "Ag", "Ag", "Ag", "Ag", "Ag", "Ag", "Ag", "Ag", "Ag", "Ag", "Ag", "Ag", "Ag", "Ag", "Ag", "Ag", "Ag", "Ag", "Ag", "Ag", "Ag", "Ag", "Ag", "Ag", "Ag", "Ag", "Ag", "Ag", "Ag", "Ag", "Ag", "Ag", "Ag", "Ag", "Ag", "Ag", "Ag", "Ag", "Ag", "Ag", "Ag", "Nb", "Ag", "Ag", "Ag", "Ag", "Ag", "Ag"], "cell": [[8.707596, -2.902532, 0.0], [2.902532, 8.707596, 0.0], [2.322026, 1.161013, 21.199068]], "positions": [[11.026517, 4.086703, 16.883586], [5.219564, 4.170945, 17.161165], [5.306966, 7.009567, 17.15212], [2.246466, 1.179918, 17.164541], [11.045457, 1.111205, 17.162829], [12.465675, 5.511254, 19.144949], [6.677231, 5.547923, 19.213102], [9.598383, 2.668498, 19.151606], [3.806366, 2.617622, 19.144142], [3.742642, 5.565489, 19.142356], [-0.001345, 0.028924, 0.012852], [8.717568, 0.026291, 0.015065], [8.714652, 2.935386, 0.029489], [5.219156, 4.086855, 21.192338], [2.8924, 5.834476, 0.015343], [1.46832, 1.513424, 2.080626], [10.194927, 1.456795, 2.08101], [10.127572, 4.403677, 2.088349], [4.332981, 4.347601, 2.072378], [7.252517, 1.475835, 2.006722], [2.898141, 2.924988, 4.35293], [2.887702, 5.903106, 4.072661], [11.691316, 5.844545, 4.059455], [8.62999, 0.016672, 4.069679], [8.713396, 2.842916, 4.054771], [4.278969, 7.319228, 14.668923], [9.570931, -0.281339, 14.946864], [9.033807, 3.733988, 14.665266], [11.340856, 2.099868, 14.667453], [4.850121, 3.158447, 14.678721], [9.269918, 1.710027, 12.688486], [2.850896, 2.916765, 12.671365], [11.01116, 4.076584, 12.614437], [4.6511, 5.233098, 12.691284], [12.767423, 6.435841, 12.691864], [11.305248, 2.043137, 10.612464], [4.923053, 3.213451, 10.612771], [4.346491, 7.270709, 10.630962], [9.557061, -0.280804, 10.597658], [8.972231, 3.773374, 10.622062], [4.630607, 5.271824, 8.543741], [1.146562, 0.554237, 8.5457], [9.241894, 1.754858, 8.545666], [2.891782, 2.913001, 8.616197], [11.037493, 4.079487, 8.558572], [9.617863, -0.323883, 6.56772], [9.038652, 3.836868, 6.55664], [2.558413, 4.895489, 6.566246], [4.872257, 3.242153, 6.571087], [4.344195, 7.271526, 6.281157], [5.224648, 1.186172, 16.884744], [11.021522, 7.067314, 17.160889], [8.212106, 1.201663, 17.150569], [8.054314, 4.083328, 17.162476], [8.141447, 6.916017, 17.16001], [6.661027, 2.607663, 19.141616], [9.578393, -0.258381, 19.214556], [6.696626, 8.474151, 19.151852], [9.611098, 5.519836, 19.145619], [6.645733, -0.240939, 19.141152], [5.804391, 2.930246, 0.014297], [5.817767, 5.830382, 0.012074], [2.90901, 0.030698, 0.03069], [11.024018, 6.990601, 21.200679], [5.793298, 0.028336, 0.013121], [7.271941, 4.412192, 2.08682], [7.288338, 7.263587, 2.087786], [4.318287, 1.502368, 2.082995], [7.23562, -1.453139, 2.078948], [4.350128, 7.280451, 2.005554], [8.70359, 5.828212, 4.34174], [5.790281, 0.111523, 4.061174], [5.875549, 2.943554, 4.073268], [5.71584, 5.823061, 4.056408], [2.907793, -0.047518, 4.067801], [7.181226, 1.522347, 14.668984], [6.6673, 5.532304, 14.938781], [3.237996, 0.824377, 14.674445], [8.457268, 7.90596, 14.663923], [10.66786, 6.054965, 14.67213], [6.368144, 7.524062, 12.688393], [8.658907, 5.822037, 12.678142], [5.204772, 1.187219, 12.622434], [7.571601, -0.57059, 12.688986], [6.946239, 3.537419, 12.690965], [5.505983, -0.855052, 10.622563], [10.73284, 6.11329, 10.618867], [7.247518, 1.465905, 10.633041], [6.648227, 5.529165, 10.607131], [3.174181, 0.873517, 10.613462], [7.525157, -0.546242, 8.546875], [6.958693, 3.468552, 8.549598], [6.351294, 7.55254, 8.546529], [8.693875, 5.814008, 8.624363], [5.245688, 1.16823, 8.555233], [6.716962, 5.470163, 6.553567], [3.22506, 0.933708, 6.569374], [5.452407, -0.913744, 6.553982], [10.675534, 6.153027, 6.558396], [7.247039, 1.464908, 6.283128]]}, "relaxed_by_dft_angstrom": {"symbols": ["Ag", "Ag", "Ag", "Ag", "Ag", "Ag", "Ag", "Ag", "Ag", "Ag", "Ag", "Ag", "Ag", "Ag", "Ag", "Ag", "Ag", "Ag", "Ag", "Ag", "Ag", "Ag", "Ag", "Ag", "Ag", "Ag", "Ag", "Ag", "Ag", "Ag", "Ag", "Ag", "Ag", "Ag", "Ag", "Ag", "Ag", "Ag", "Ag", "Ag", "Ag", "Ag", "Ag", "Ag", "Ag", "Ag", "Ag", "Ag", "Ag", "Ag", "Ag", "Ag", "Ag", "Ag", "Ag", "Ag", "Ag", "Ag", "Ag", "Ag", "Ag", "Ag", "Ag", "Ag", "Ag", "Ag", "Ag", "Ag", "Ag", "Ag", "Ag", "Ag", "Ag", "Ag", "Ag", "Ag", "Ag", "Ag", "Ag", "Ag", "Ag", "Ag", "Ag", "Ag", "Ag", "Ag", "Ag", "Ag", "Ag", "Ag", "Ag", "Ag", "Ag", "Nb", "Ag", "Ag", "Ag", "Ag", "Ag", "Ag"], "cell": [[8.707596, -2.902532, 0.0], [2.902532, 8.707596, 0.0], [2.322026, 1.161013, 21.199068]], "positions": [[11.028925, 4.086623, 16.880323], [5.215002, 4.169517, 17.161842], [5.302663, 7.011204, 17.15081], [2.247395, 1.175954, 17.167899], [11.044032, 1.112842, 17.162724], [12.464736, 5.511951, 19.151316], [6.675453, 5.546213, 19.212907], [9.597809, 2.667523, 19.15111], [3.801326, 2.617137, 19.141906], [3.742556, 5.566154, 19.14288], [-0.00165, 0.027695, 0.011351], [8.718127, 0.026799, 0.01284], [8.714217, 2.933806, 0.027646], [5.216014, 4.087174, 21.192264], [2.894378, 5.834873, 0.011382], [1.469322, 1.510287, 2.072937], [10.194493, 1.457675, 2.075838], [10.130171, 4.398955, 2.08487], [4.335075, 4.347762, 2.063408], [7.251499, 1.476354, 2.001302], [2.901031, 2.924461, 4.353751], [2.886507, 5.895035, 4.071662], [11.693698, 5.838524, 4.052473], [8.635917, 0.011188, 4.065635], [8.710549, 2.84159, 4.050912], [4.281875, 7.321097, 14.67214], [9.569767, -0.282957, 14.959948], [9.032102, 3.740397, 14.67145], [11.339426, 2.098527, 14.673089], [4.849427, 3.163341, 14.686067], [9.271839, 1.712338, 12.69601], [2.851537, 2.916542, 12.677763], [11.013345, 4.080063, 12.619835], [4.649598, 5.235229, 12.695953], [12.76519, 6.438804, 12.699192], [11.309976, 2.04644, 10.61787], [4.925635, 3.212307, 10.617472], [4.347375, 7.27215, 10.630831], [9.553615, -0.276424, 10.60525], [8.97295, 3.773636, 10.6284], [4.642651, 5.263026, 8.544602], [1.135036, 0.564119, 8.549041], [9.24955, 1.765258, 8.549412], [2.890145, 2.912661, 8.622111], [11.052384, 4.07765, 8.560218], [9.61456, -0.310509, 6.563995], [9.054677, 3.827947, 6.542805], [2.571651, 4.89738, 6.566689], [4.874827, 3.228105, 6.568765], [4.345555, 7.270737, 6.273987], [5.225524, 1.187126, 16.884776], [11.021812, 7.06133, 17.16846], [8.209793, 1.201024, 17.151461], [8.056138, 4.080359, 17.162861], [8.14271, 6.916923, 17.161715], [6.657751, 2.610523, 19.141202], [9.577182, -0.259081, 19.219693], [6.697573, 8.47081, 19.149864], [9.608986, 5.518317, 19.149972], [6.647671, -0.240316, 19.142649], [5.802809, 2.928058, 0.010841], [5.819147, 5.829151, 0.008646], [2.905553, 0.030907, 0.021282], [11.023676, 6.989674, 21.206324], [5.79269, 0.030141, 0.009859], [7.271116, 4.408826, 2.083927], [7.285518, 7.265836, 2.080094], [4.318518, 1.500243, 2.075288], [7.237854, -1.452424, 2.072151], [4.351585, 7.27931, 1.999404], [8.704951, 5.827143, 4.336763], [5.795167, 0.109092, 4.054404], [5.86966, 2.945277, 4.07138], [5.71702, 5.824418, 4.049109], [2.91515, -0.044509, 4.066645], [7.185517, 1.525491, 14.675558], [6.667498, 5.534935, 14.950528], [3.236852, 0.828325, 14.684403], [8.455677, 7.907022, 14.672466], [10.665938, 6.063194, 14.680676], [6.366962, 7.526013, 12.69526], [8.659116, 5.82339, 12.682327], [5.204373, 1.186973, 12.626461], [7.569634, -0.564674, 12.695857], [6.944653, 3.536159, 12.697469], [5.503855, -0.854977, 10.627014], [10.730669, 6.11885, 10.62728], [7.246476, 1.468444, 10.632497], [6.649513, 5.527522, 10.614067], [3.170975, 0.869732, 10.617234], [7.526934, -0.532419, 8.544938], [6.956505, 3.455467, 8.545333], [6.338162, 7.551562, 8.54384], [8.695969, 5.812288, 8.609008], [5.235963, 1.157746, 8.558401], [6.711789, 5.456219, 6.537011], [3.211745, 0.930259, 6.567867], [5.440769, -0.906554, 6.540532], [10.685385, 6.163551, 6.543285], [7.247658, 1.464164, 6.274534]]}}], "run_times": ["r²SCAN equation of state in the DFT code (1 atoms): 14 s on 16 vCPUs (Intel Xeon).", "vibrations with the learned potential PET-OMat (108 atoms): 63 s on 16 vCPUs (Intel Xeon).", "search for sites, and vibrations, with the learned potential PET-OMat, 4 runs (88 to 108 atoms): 104 to 232 s each on 16 vCPUs (AMD EPYC).", "r²SCAN relaxation, 4 runs (88 to 108 atoms): 119 to 204 s each on 16 vCPUs (AMD EPYC, Intel Xeon).", "r²SCAN relaxation, 10 runs (88 to 108 atoms): 538 to 1,218 s each on 60 vCPUs (AMD EPYC).", "search for the boundary's structure with the learned potential PET-OMat, 3 runs (88 to 100 atoms): 48 to 56 s each on 16 vCPUs (Intel Xeon)."]}